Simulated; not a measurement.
{"series": "Oxygen vacancies in amorphous Ga–Sn oxides", "what_changes": "Sn's share of the cations, with the O that keeps every cation fully oxidised, and the cells' size and rate of cooling where the members' names differ in them. Size alone can do as much as a cation, since In-rich cells of 60 metal atoms quenched 2 to 3% denser than those of 72. Films of In, Ga and Zn alone, but for In₂O₃ in its smaller cells, were quenched by another version of the learned potential", "about": "These values are gathered from the members' own records, and the series may have further members that aren't given here. A pair of members is compared in the methods that have both. The methods disagree on it if two put it in opposite orders, each by more than any stated margin, and it's otherwise too close to tell if one is within that margin. Signs are counted likewise. A percentage is null where the mean size is within the margin. Agreement between methods doesn't show that they're right.", "quantities": [{"quantity": "the share of sites that aren't at charge +2 with the Fermi level at the conduction edge, before any hop, in %", "methods_and_checks": [{"for": ["Ga₂O₃, in cells of 180 atoms, cooled at 10 K/ps"], "about": "Plane-wave PAW DFT, in periodic amorphous cells of about 72 metal atoms that a learned potential quenched and r²SCAN relaxed. r²SCAN found the structures, and the hybrids are single points there. DD-PBE0 has 1/ε∞ of exact exchange, and HISS is a double range-separated hybrid. \"HSE06, relaxed\" is no single point, but has each structure converged again in HSE06. At each charge DFT relaxed starting structures about the site, and for a full shell that stayed there a learned potential proposed more. The lowest form at the site was taken, which needn't be the lowest in the cell. Where hops were searched, it then settled, step by step, into any lower minimum that it reaches with its electrons kept, either over less than 0.2 eV or, if that minimum is no hop away, by a way no higher than its lowest hop. Values are for the settled form unless they say otherwise. A vacancy lies at that O site of the perfect film which is left over when all O are matched to those by the least movement, so it can move while trapped electrons stay on some of the same metals. An ionised one often settles at another site, and its main level then includes that move. Annealing, which wasn't done, would let an ionised one find lower sites and the glass close up further about it, and so raise its levels. A formation energy has the Fermi level at the conduction edge, counts O from ½O₂ and H from ½H₂ at rest, and has Kumagai and Oba's correction for a charge's images. A level (q/q′) is the Fermi level at which those charges tie. Levels are counted from the same method's conduction edge in the perfect cell, with its atoms at rest, so a negative one is in the gap and a positive one in the band. A site that traps nothing in r²SCAN counts as a donor in the hybrids too, in which no search was made. From each method's conduction edge, 29 levels lay on average 0.57 eV higher in r²SCAN than in the RPA with G₀W₀'s edge, and 0.40 higher in HSE06 (19 and 14% of G₀W₀'s gap). DD-PBE0's and HISS's differed from the RPA's by 2 and 5% of it (root mean squares), though their gaps are 17% wider. In a larger sample r²SCAN's offset from the RPA was about 60% greater in Ga₂O₃ than in In-rich films, and HSE06's 35% (from seven and eight levels), so both probably understate a fall in levels with Ga. Shallow forms may ionise in a larger cell, and are commonest in films with little Ga. We found no measured thermodynamic level or formation energy of this defect in an amorphous film, so those and their trends with composition are unchecked. In crystalline ZnO, each method makes the vacancy deep, with no stable +1 charge, as is observed. Its filled level's depth there was 32% (1.0 eV) less than its absorption peak's energy in HSE06, which misses our bar of 0.8 eV, and 9 to 11% less in DD-PBE0 and HISS. With no bar set, 53 neutral vacancies' filled levels in amorphous InGaZnO₄ were compared with the mean optical depths of states in two sorts of transistor, which were put down to vacancies only by comparison with DFT. On average HSE06's were 17 and 31% too shallow, DD-PBE0's 36 and 13% too deep, and HISS's within 15%. HSE06's gap of amorphous InGaZnO₄ is 21% under measured ones, and DD-PBE0's and HISS's are 8 to 9% over."}, {"for": ["Ga:Sn = 1:1, in cells of 154 atoms, cooled at 30 K/ps", "SnO₂, in cells of 156 atoms, cooled at 30 K/ps"], "about": "Plane-wave PAW DFT, in periodic amorphous cells of 52 to 72 metal atoms that a learned potential quenched and r²SCAN relaxed. r²SCAN found the structures, and the hybrids are single points there. DD-PBE0 has 1/ε∞ of exact exchange, and HISS is a double range-separated hybrid. \"HSE06, relaxed\" is no single point, but has each structure converged again in HSE06. At each charge DFT relaxed starting structures about the site, and for a full shell that stayed there a learned potential proposed more. The lowest form at the site was taken, which needn't be the lowest in the cell. Where hops were searched, it then settled, step by step, into any lower minimum that it reaches with its electrons kept, either over less than 0.2 eV or, if that minimum is no hop away, by a way no higher than its lowest hop. Values are for the settled form unless they say otherwise. A vacancy lies at that O site of the perfect film which is left over when all O are matched to those by the least movement, so it can move while trapped electrons stay on some of the same metals. An ionised one often settles at another site, and its main level then includes that move. Annealing, which wasn't done, would let an ionised one find lower sites and the glass close up further about it, and so raise its levels. Where no other start held two electrons, some moved metals or an O by 1 to 3 Å to make room for them, and how fast such a form arises is unknown. A formation energy has the Fermi level at the conduction edge, counts O from ½O₂ and H from ½H₂ at rest, and has Kumagai and Oba's correction for a charge's images. A level (q/q′) is the Fermi level at which those charges tie. Levels are counted from the same method's conduction edge in the perfect cell, with its atoms at rest, so a negative one is in the gap and a positive one in the band. A site that traps nothing in r²SCAN counts as a donor in the hybrids too, in which no search was made. A random sample of defects was repeated, across some tens of amorphous oxides of In or Sn with various other cations. From each method's conduction edge, 136 levels lay on average 0.53 eV higher in r²SCAN than in the RPA with G₀W₀'s edge, and 0.38 higher in HSE06 (20 and 14% of G₀W₀'s gap). DD-PBE0's and HISS's differed from the RPA's by 2 and 4% of it (root mean squares), though their gaps are 19 and 23% wider. None of those was a one-electron level, or that of a hydroxyl's own search. Shallow forms may ionise in a larger cell. Nothing that this method gives for defects in this film has been checked against measurements. Against six measured amorphous oxides with Sn or Mg, HSE06's gaps were on average 31% too narrow, and HISS's and DD-PBE0's 12 and 15% off (root mean squares). What follows is of the same method in oxides of In, Ga and Zn alone. We found no measured thermodynamic level or formation energy of this defect in an amorphous film, so those and their trends with composition are unchecked. In crystalline ZnO, each method makes the vacancy deep, with no stable +1 charge, as is observed. Its filled level's depth there was 32% (1.0 eV) less than its absorption peak's energy in HSE06, which misses our bar of 0.8 eV, and 9 to 11% less in DD-PBE0 and HISS. With no bar set, 53 neutral vacancies' filled levels in amorphous InGaZnO₄ were compared with the mean optical depths of states in two sorts of transistor, which were put down to vacancies only by comparison with DFT. On average HSE06's were 17 and 31% too shallow, DD-PBE0's 36 and 13% too deep, and HISS's within 15%. HSE06's gap of amorphous InGaZnO₄ is 21% under measured ones, and DD-PBE0's and HISS's are 8 to 9% over."}], "members": [{"member": "Ga₂O₃, in cells of 180 atoms, cooled at 10 K/ps", "note": "Of 32 sites.", "r²SCAN": 69.0, "HSE06": 91.0, "DD-PBE0": 100.0, "HISS": 100.0}, {"member": "Ga:Sn = 1:1, in cells of 154 atoms, cooled at 30 K/ps", "note": "Of 12 sites.", "r²SCAN": 25.0, "HSE06": 42.0, "DD-PBE0": 75.0, "HISS": 67.0}, {"member": "SnO₂, in cells of 156 atoms, cooled at 30 K/ps", "note": "Of 24 sites.", "r²SCAN": 4.0, "HSE06": 8.0, "DD-PBE0": 29.0, "HISS": 33.0}], "agreement": {"margin": 20.0, "all methods": {"on_each_member's_sign": {"agree": 2, "disagree": 0, "too_close_to_tell": 1}, "on_each_pair's_order": {"agree": 3, "disagree": 0}}, "HSE06 against r²SCAN": {"on_each_member's_sign": {"agree": 2, "disagree": 0, "too_close_to_tell": 1}, "on_each_pair's_order": {"agree": 3, "disagree": 0}, "mean_difference": 14.3, "mean_absolute_difference_as_percent_of_the_mean_size": 43.9, "mean_absolute_difference_in_changes_between_members_as_percent_of_their_mean_size": 27.7}, "DD-PBE0 against r²SCAN": {"on_each_member's_sign": {"agree": 2, "disagree": 0, "too_close_to_tell": 1}, "on_each_pair's_order": {"agree": 3, "disagree": 0}, "mean_difference": 35.3, "mean_absolute_difference_as_percent_of_the_mean_size": 108.2, "mean_absolute_difference_in_changes_between_members_as_percent_of_their_mean_size": 38.5}, "HISS against r²SCAN": {"on_each_member's_sign": {"agree": 2, "disagree": 0, "too_close_to_tell": 1}, "on_each_pair's_order": {"agree": 3, "disagree": 0}, "mean_difference": 34.0, "mean_absolute_difference_as_percent_of_the_mean_size": 104.1, "mean_absolute_difference_in_changes_between_members_as_percent_of_their_mean_size": 20.0}}}, {"quantity": "the mean over sites of the level (+2/0) from the conduction edge, in eV", "methods_and_checks": [{"for": ["Ga₂O₃, in cells of 180 atoms, cooled at 10 K/ps"], "about": "Plane-wave PAW DFT, in periodic amorphous cells of about 72 metal atoms that a learned potential quenched and r²SCAN relaxed. r²SCAN found the structures, and the hybrids are single points there. DD-PBE0 has 1/ε∞ of exact exchange, and HISS is a double range-separated hybrid. \"HSE06, relaxed\" is no single point, but has each structure converged again in HSE06. At each charge DFT relaxed starting structures about the site, and for a full shell that stayed there a learned potential proposed more. The lowest form at the site was taken, which needn't be the lowest in the cell. Where hops were searched, it then settled, step by step, into any lower minimum that it reaches with its electrons kept, either over less than 0.2 eV or, if that minimum is no hop away, by a way no higher than its lowest hop. Values are for the settled form unless they say otherwise. A vacancy lies at that O site of the perfect film which is left over when all O are matched to those by the least movement, so it can move while trapped electrons stay on some of the same metals. An ionised one often settles at another site, and its main level then includes that move. Annealing, which wasn't done, would let an ionised one find lower sites and the glass close up further about it, and so raise its levels. A formation energy has the Fermi level at the conduction edge, counts O from ½O₂ and H from ½H₂ at rest, and has Kumagai and Oba's correction for a charge's images. A level (q/q′) is the Fermi level at which those charges tie. Levels are counted from the same method's conduction edge in the perfect cell, with its atoms at rest, so a negative one is in the gap and a positive one in the band. A site that has no such form, as one that traps nothing, has no value. Two sites of a cell that give the same values, as where they lead to one form, count once. The methods share their sites, so they can agree on a difference that is only the sites' scatter, and the margin is only about one standard error of a difference. From each method's conduction edge, 29 levels lay on average 0.57 eV higher in r²SCAN than in the RPA with G₀W₀'s edge, and 0.40 higher in HSE06 (19 and 14% of G₀W₀'s gap). DD-PBE0's and HISS's differed from the RPA's by 2 and 5% of it (root mean squares), though their gaps are 17% wider. In a larger sample r²SCAN's offset from the RPA was about 60% greater in Ga₂O₃ than in In-rich films, and HSE06's 35% (from seven and eight levels), so both probably understate a fall in levels with Ga. Shallow forms may ionise in a larger cell, and are commonest in films with little Ga. We found no measured thermodynamic level or formation energy of this defect in an amorphous film, so those and their trends with composition are unchecked. In crystalline ZnO, each method makes the vacancy deep, with no stable +1 charge, as is observed. Its filled level's depth there was 32% (1.0 eV) less than its absorption peak's energy in HSE06, which misses our bar of 0.8 eV, and 9 to 11% less in DD-PBE0 and HISS. With no bar set, 53 neutral vacancies' filled levels in amorphous InGaZnO₄ were compared with the mean optical depths of states in two sorts of transistor, which were put down to vacancies only by comparison with DFT. On average HSE06's were 17 and 31% too shallow, DD-PBE0's 36 and 13% too deep, and HISS's within 15%. HSE06's gap of amorphous InGaZnO₄ is 21% under measured ones, and DD-PBE0's and HISS's are 8 to 9% over."}, {"for": ["Ga:Sn = 1:1, in cells of 154 atoms, cooled at 30 K/ps", "SnO₂, in cells of 156 atoms, cooled at 30 K/ps"], "about": "Plane-wave PAW DFT, in periodic amorphous cells of 52 to 72 metal atoms that a learned potential quenched and r²SCAN relaxed. r²SCAN found the structures, and the hybrids are single points there. DD-PBE0 has 1/ε∞ of exact exchange, and HISS is a double range-separated hybrid. \"HSE06, relaxed\" is no single point, but has each structure converged again in HSE06. At each charge DFT relaxed starting structures about the site, and for a full shell that stayed there a learned potential proposed more. The lowest form at the site was taken, which needn't be the lowest in the cell. Where hops were searched, it then settled, step by step, into any lower minimum that it reaches with its electrons kept, either over less than 0.2 eV or, if that minimum is no hop away, by a way no higher than its lowest hop. Values are for the settled form unless they say otherwise. A vacancy lies at that O site of the perfect film which is left over when all O are matched to those by the least movement, so it can move while trapped electrons stay on some of the same metals. An ionised one often settles at another site, and its main level then includes that move. Annealing, which wasn't done, would let an ionised one find lower sites and the glass close up further about it, and so raise its levels. Where no other start held two electrons, some moved metals or an O by 1 to 3 Å to make room for them, and how fast such a form arises is unknown. A formation energy has the Fermi level at the conduction edge, counts O from ½O₂ and H from ½H₂ at rest, and has Kumagai and Oba's correction for a charge's images. A level (q/q′) is the Fermi level at which those charges tie. Levels are counted from the same method's conduction edge in the perfect cell, with its atoms at rest, so a negative one is in the gap and a positive one in the band. A site that has no such form, as one that traps nothing, has no value. Two sites of a cell that give the same values, as where they lead to one form, count once. The methods share their sites, so they can agree on a difference that is only the sites' scatter, and the margin is only about one standard error of a difference. A random sample of defects was repeated, across some tens of amorphous oxides of In or Sn with various other cations. From each method's conduction edge, 136 levels lay on average 0.53 eV higher in r²SCAN than in the RPA with G₀W₀'s edge, and 0.38 higher in HSE06 (20 and 14% of G₀W₀'s gap). DD-PBE0's and HISS's differed from the RPA's by 2 and 4% of it (root mean squares), though their gaps are 19 and 23% wider. None of those was a one-electron level, or that of a hydroxyl's own search. Shallow forms may ionise in a larger cell. Nothing that this method gives for defects in this film has been checked against measurements. Against six measured amorphous oxides with Sn or Mg, HSE06's gaps were on average 31% too narrow, and HISS's and DD-PBE0's 12 and 15% off (root mean squares). What follows is of the same method in oxides of In, Ga and Zn alone. We found no measured thermodynamic level or formation energy of this defect in an amorphous film, so those and their trends with composition are unchecked. In crystalline ZnO, each method makes the vacancy deep, with no stable +1 charge, as is observed. Its filled level's depth there was 32% (1.0 eV) less than its absorption peak's energy in HSE06, which misses our bar of 0.8 eV, and 9 to 11% less in DD-PBE0 and HISS. With no bar set, 53 neutral vacancies' filled levels in amorphous InGaZnO₄ were compared with the mean optical depths of states in two sorts of transistor, which were put down to vacancies only by comparison with DFT. On average HSE06's were 17 and 31% too shallow, DD-PBE0's 36 and 13% too deep, and HISS's within 15%. HSE06's gap of amorphous InGaZnO₄ is 21% under measured ones, and DD-PBE0's and HISS's are 8 to 9% over."}], "members": [{"member": "Ga₂O₃, in cells of 180 atoms, cooled at 10 K/ps", "note": "Over 31 of 32 sites, with a standard error of about 0.07.", "r²SCAN": -0.23, "HSE06": -0.49, "DD-PBE0": -1.01, "HISS": -0.85, "HSE06, relaxed": -0.51}, {"member": "Ga:Sn = 1:1, in cells of 154 atoms, cooled at 30 K/ps", "note": "Over 12 of 12 sites, with a standard error of about 0.17. At 1 of the film's sites the form at charge 0 lies over 1 eV above another trap that its search found, and such sites raise the mean. At 1 of those 12 sites it rests on a form that is shallow in r²SCAN, with a filled level over the conduction edge or within 0.3 eV of it, and half or more of such forms ionised in a larger cell of an In–Ga–Zn oxide.", "r²SCAN": 0.23, "HSE06": 0.06, "DD-PBE0": -0.34, "HISS": -0.24, "HSE06, relaxed": 0.0}, {"member": "SnO₂, in cells of 156 atoms, cooled at 30 K/ps", "note": "Over 20 of 24 sites, with a standard error of about 0.14. At 5 of the film's sites the form at charge 0 lies over 1 eV above another trap that its search found, and such sites raise the mean. At 6 of those 20 sites it rests on a form that is shallow in r²SCAN, with a filled level over the conduction edge or within 0.3 eV of it, and half or more of such forms ionised in a larger cell of an In–Ga–Zn oxide.", "r²SCAN": 0.88, "HSE06": 0.76, "DD-PBE0": 0.43, "HISS": 0.48, "HSE06, relaxed": 0.7}], "agreement": {"margin": 0.23, "all methods": {"on_each_member's_sign": {"agree": 1, "disagree": 0, "too_close_to_tell": 2}, "on_each_pair's_order": {"agree": 3, "disagree": 0}}, "HSE06 against r²SCAN": {"on_each_member's_sign": {"agree": 1, "disagree": 0, "too_close_to_tell": 2}, "on_each_pair's_order": {"agree": 3, "disagree": 0}, "mean_difference": -0.183, "mean_absolute_difference_as_percent_of_the_mean_size": 41.0, "mean_absolute_difference_in_changes_between_members_as_percent_of_their_mean_size": 12.6}, "DD-PBE0 against r²SCAN": {"on_each_member's_sign": {"agree": 1, "disagree": 0, "too_close_to_tell": 2}, "on_each_pair's_order": {"agree": 3, "disagree": 0}, "mean_difference": -0.6, "mean_absolute_difference_as_percent_of_the_mean_size": 134.3, "mean_absolute_difference_in_changes_between_members_as_percent_of_their_mean_size": 29.7}, "HISS against r²SCAN": {"on_each_member's_sign": {"agree": 1, "disagree": 0, "too_close_to_tell": 2}, "on_each_pair's_order": {"agree": 3, "disagree": 0}, "mean_difference": -0.497, "mean_absolute_difference_as_percent_of_the_mean_size": 111.2, "mean_absolute_difference_in_changes_between_members_as_percent_of_their_mean_size": 19.8}, "HSE06, relaxed against r²SCAN": {"on_each_member's_sign": {"agree": 1, "disagree": 0, "too_close_to_tell": 2}, "on_each_pair's_order": {"agree": 3, "disagree": 0}, "mean_difference": -0.23, "mean_absolute_difference_as_percent_of_the_mean_size": 51.5, "mean_absolute_difference_in_changes_between_members_as_percent_of_their_mean_size": 9.0}}}, {"quantity": "the mean over sites of the level (+2/0) from the conduction edge once each charge has made the most downhill of its lowest few hops, if any, in eV", "methods_and_checks": [{"for": ["Ga₂O₃, in cells of 180 atoms, cooled at 10 K/ps"], "about": "Plane-wave PAW DFT, in periodic amorphous cells of about 72 metal atoms that a learned potential quenched and r²SCAN relaxed. r²SCAN found the structures, and the hybrids are single points there. DD-PBE0 has 1/ε∞ of exact exchange, and HISS is a double range-separated hybrid. \"HSE06, relaxed\" is no single point, but has each structure converged again in HSE06. At each charge DFT relaxed starting structures about the site, and for a full shell that stayed there a learned potential proposed more. The lowest form at the site was taken, which needn't be the lowest in the cell. Where hops were searched, it then settled, step by step, into any lower minimum that it reaches with its electrons kept, either over less than 0.2 eV or, if that minimum is no hop away, by a way no higher than its lowest hop. Values are for the settled form unless they say otherwise. A vacancy lies at that O site of the perfect film which is left over when all O are matched to those by the least movement, so it can move while trapped electrons stay on some of the same metals. An ionised one often settles at another site, and its main level then includes that move. Annealing, which wasn't done, would let an ionised one find lower sites and the glass close up further about it, and so raise its levels. A formation energy has the Fermi level at the conduction edge, counts O from ½O₂ and H from ½H₂ at rest, and has Kumagai and Oba's correction for a charge's images. A level (q/q′) is the Fermi level at which those charges tie. Levels are counted from the same method's conduction edge in the perfect cell, with its atoms at rest, so a negative one is in the gap and a positive one in the band. A site that has no such form, as one that traps nothing, has no value. Two sites of a cell that give the same values, as where they lead to one form, count once. The methods share their sites, so they can agree on a difference that is only the sites' scatter, and the margin is only about one standard error of a difference. From each method's conduction edge, 29 levels lay on average 0.57 eV higher in r²SCAN than in the RPA with G₀W₀'s edge, and 0.40 higher in HSE06 (19 and 14% of G₀W₀'s gap). DD-PBE0's and HISS's differed from the RPA's by 2 and 5% of it (root mean squares), though their gaps are 17% wider. In a larger sample r²SCAN's offset from the RPA was about 60% greater in Ga₂O₃ than in In-rich films, and HSE06's 35% (from seven and eight levels), so both probably understate a fall in levels with Ga. Shallow forms may ionise in a larger cell, and are commonest in films with little Ga. We found no measured thermodynamic level or formation energy of this defect in an amorphous film, so those and their trends with composition are unchecked. In crystalline ZnO, each method makes the vacancy deep, with no stable +1 charge, as is observed. Its filled level's depth there was 32% (1.0 eV) less than its absorption peak's energy in HSE06, which misses our bar of 0.8 eV, and 9 to 11% less in DD-PBE0 and HISS. With no bar set, 53 neutral vacancies' filled levels in amorphous InGaZnO₄ were compared with the mean optical depths of states in two sorts of transistor, which were put down to vacancies only by comparison with DFT. On average HSE06's were 17 and 31% too shallow, DD-PBE0's 36 and 13% too deep, and HISS's within 15%. HSE06's gap of amorphous InGaZnO₄ is 21% under measured ones, and DD-PBE0's and HISS's are 8 to 9% over."}, {"for": ["Ga:Sn = 1:1, in cells of 154 atoms, cooled at 30 K/ps", "SnO₂, in cells of 156 atoms, cooled at 30 K/ps"], "about": "Plane-wave PAW DFT, in periodic amorphous cells of 52 to 72 metal atoms that a learned potential quenched and r²SCAN relaxed. r²SCAN found the structures, and the hybrids are single points there. DD-PBE0 has 1/ε∞ of exact exchange, and HISS is a double range-separated hybrid. \"HSE06, relaxed\" is no single point, but has each structure converged again in HSE06. At each charge DFT relaxed starting structures about the site, and for a full shell that stayed there a learned potential proposed more. The lowest form at the site was taken, which needn't be the lowest in the cell. Where hops were searched, it then settled, step by step, into any lower minimum that it reaches with its electrons kept, either over less than 0.2 eV or, if that minimum is no hop away, by a way no higher than its lowest hop. Values are for the settled form unless they say otherwise. A vacancy lies at that O site of the perfect film which is left over when all O are matched to those by the least movement, so it can move while trapped electrons stay on some of the same metals. An ionised one often settles at another site, and its main level then includes that move. Annealing, which wasn't done, would let an ionised one find lower sites and the glass close up further about it, and so raise its levels. Where no other start held two electrons, some moved metals or an O by 1 to 3 Å to make room for them, and how fast such a form arises is unknown. A formation energy has the Fermi level at the conduction edge, counts O from ½O₂ and H from ½H₂ at rest, and has Kumagai and Oba's correction for a charge's images. A level (q/q′) is the Fermi level at which those charges tie. Levels are counted from the same method's conduction edge in the perfect cell, with its atoms at rest, so a negative one is in the gap and a positive one in the band. A site that has no such form, as one that traps nothing, has no value. Two sites of a cell that give the same values, as where they lead to one form, count once. The methods share their sites, so they can agree on a difference that is only the sites' scatter, and the margin is only about one standard error of a difference. A random sample of defects was repeated, across some tens of amorphous oxides of In or Sn with various other cations. From each method's conduction edge, 136 levels lay on average 0.53 eV higher in r²SCAN than in the RPA with G₀W₀'s edge, and 0.38 higher in HSE06 (20 and 14% of G₀W₀'s gap). DD-PBE0's and HISS's differed from the RPA's by 2 and 4% of it (root mean squares), though their gaps are 19 and 23% wider. None of those was a one-electron level, or that of a hydroxyl's own search. Shallow forms may ionise in a larger cell. Nothing that this method gives for defects in this film has been checked against measurements. Against six measured amorphous oxides with Sn or Mg, HSE06's gaps were on average 31% too narrow, and HISS's and DD-PBE0's 12 and 15% off (root mean squares). What follows is of the same method in oxides of In, Ga and Zn alone. We found no measured thermodynamic level or formation energy of this defect in an amorphous film, so those and their trends with composition are unchecked. In crystalline ZnO, each method makes the vacancy deep, with no stable +1 charge, as is observed. Its filled level's depth there was 32% (1.0 eV) less than its absorption peak's energy in HSE06, which misses our bar of 0.8 eV, and 9 to 11% less in DD-PBE0 and HISS. With no bar set, 53 neutral vacancies' filled levels in amorphous InGaZnO₄ were compared with the mean optical depths of states in two sorts of transistor, which were put down to vacancies only by comparison with DFT. On average HSE06's were 17 and 31% too shallow, DD-PBE0's 36 and 13% too deep, and HISS's within 15%. HSE06's gap of amorphous InGaZnO₄ is 21% under measured ones, and DD-PBE0's and HISS's are 8 to 9% over."}], "members": [{"member": "Ga₂O₃, in cells of 180 atoms, cooled at 10 K/ps", "note": "Over 30 of 32 sites, with a standard error of about 0.06.", "r²SCAN": -0.06, "HSE06": -0.31, "DD-PBE0": -0.83, "HISS": -0.66, "HSE06, relaxed": -0.34}, {"member": "Ga:Sn = 1:1, in cells of 154 atoms, cooled at 30 K/ps", "note": "Over 12 of 12 sites, with a standard error of about 0.16. At 1 of the film's sites the form at charge 0 lies over 1 eV above another trap that its search found, and such sites raise the mean. At 1 of those 12 sites it rests on a form that is shallow in r²SCAN, with a filled level over the conduction edge or within 0.3 eV of it, and half or more of such forms ionised in a larger cell of an In–Ga–Zn oxide.", "r²SCAN": 0.38, "HSE06": 0.2, "DD-PBE0": -0.21, "HISS": -0.12, "HSE06, relaxed": 0.14}, {"member": "SnO₂, in cells of 156 atoms, cooled at 30 K/ps", "note": "Over 20 of 24 sites, with a standard error of about 0.12. At 5 of the film's sites the form at charge 0 lies over 1 eV above another trap that its search found, and such sites raise the mean. At 6 of those 20 sites it rests on a form that is shallow in r²SCAN, with a filled level over the conduction edge or within 0.3 eV of it, and half or more of such forms ionised in a larger cell of an In–Ga–Zn oxide.", "r²SCAN": 1.01, "HSE06": 0.87, "DD-PBE0": 0.53, "HISS": 0.57, "HSE06, relaxed": 0.8}], "agreement": {"margin": 0.22, "all methods": {"on_each_member's_sign": {"agree": 1, "disagree": 0, "too_close_to_tell": 2}, "on_each_pair's_order": {"agree": 3, "disagree": 0}}, "HSE06 against r²SCAN": {"on_each_member's_sign": {"agree": 1, "disagree": 0, "too_close_to_tell": 2}, "on_each_pair's_order": {"agree": 3, "disagree": 0}, "mean_difference": -0.19, "mean_absolute_difference_as_percent_of_the_mean_size": 39.3, "mean_absolute_difference_in_changes_between_members_as_percent_of_their_mean_size": 10.3}, "DD-PBE0 against r²SCAN": {"on_each_member's_sign": {"agree": 1, "disagree": 0, "too_close_to_tell": 2}, "on_each_pair's_order": {"agree": 3, "disagree": 0}, "mean_difference": -0.613, "mean_absolute_difference_as_percent_of_the_mean_size": 126.9, "mean_absolute_difference_in_changes_between_members_as_percent_of_their_mean_size": 27.1}, "HISS against r²SCAN": {"on_each_member's_sign": {"agree": 1, "disagree": 0, "too_close_to_tell": 2}, "on_each_pair's_order": {"agree": 3, "disagree": 0}, "mean_difference": -0.513, "mean_absolute_difference_as_percent_of_the_mean_size": 106.2, "mean_absolute_difference_in_changes_between_members_as_percent_of_their_mean_size": 15.0}, "HSE06, relaxed against r²SCAN": {"on_each_member's_sign": {"agree": 1, "disagree": 0, "too_close_to_tell": 2}, "on_each_pair's_order": {"agree": 3, "disagree": 0}, "mean_difference": -0.243, "mean_absolute_difference_as_percent_of_the_mean_size": 50.3, "mean_absolute_difference_in_changes_between_members_as_percent_of_their_mean_size": 6.5}}}, {"quantity": "the mean over sites of the level (+2/0) from the conduction edge with both charges at the chosen site, before any settling elsewhere, in eV", "methods_and_checks": [{"for": ["Ga₂O₃, in cells of 180 atoms, cooled at 10 K/ps"], "about": "Plane-wave PAW DFT, in periodic amorphous cells of about 72 metal atoms that a learned potential quenched and r²SCAN relaxed. r²SCAN found the structures, and the hybrids are single points there. DD-PBE0 has 1/ε∞ of exact exchange, and HISS is a double range-separated hybrid. \"HSE06, relaxed\" is no single point, but has each structure converged again in HSE06. At each charge DFT relaxed starting structures about the site, and for a full shell that stayed there a learned potential proposed more. The lowest form at the site was taken, which needn't be the lowest in the cell. Where hops were searched, it then settled, step by step, into any lower minimum that it reaches with its electrons kept, either over less than 0.2 eV or, if that minimum is no hop away, by a way no higher than its lowest hop. Values are for the settled form unless they say otherwise. A vacancy lies at that O site of the perfect film which is left over when all O are matched to those by the least movement, so it can move while trapped electrons stay on some of the same metals. An ionised one often settles at another site, and its main level then includes that move. Annealing, which wasn't done, would let an ionised one find lower sites and the glass close up further about it, and so raise its levels. A formation energy has the Fermi level at the conduction edge, counts O from ½O₂ and H from ½H₂ at rest, and has Kumagai and Oba's correction for a charge's images. A level (q/q′) is the Fermi level at which those charges tie. Levels are counted from the same method's conduction edge in the perfect cell, with its atoms at rest, so a negative one is in the gap and a positive one in the band. A site that has no such form, as one that traps nothing, has no value. Two sites of a cell that give the same values, as where they lead to one form, count once. The methods share their sites, so they can agree on a difference that is only the sites' scatter, and the margin is only about one standard error of a difference. From each method's conduction edge, 29 levels lay on average 0.57 eV higher in r²SCAN than in the RPA with G₀W₀'s edge, and 0.40 higher in HSE06 (19 and 14% of G₀W₀'s gap). DD-PBE0's and HISS's differed from the RPA's by 2 and 5% of it (root mean squares), though their gaps are 17% wider. In a larger sample r²SCAN's offset from the RPA was about 60% greater in Ga₂O₃ than in In-rich films, and HSE06's 35% (from seven and eight levels), so both probably understate a fall in levels with Ga. Shallow forms may ionise in a larger cell, and are commonest in films with little Ga. We found no measured thermodynamic level or formation energy of this defect in an amorphous film, so those and their trends with composition are unchecked. In crystalline ZnO, each method makes the vacancy deep, with no stable +1 charge, as is observed. Its filled level's depth there was 32% (1.0 eV) less than its absorption peak's energy in HSE06, which misses our bar of 0.8 eV, and 9 to 11% less in DD-PBE0 and HISS. With no bar set, 53 neutral vacancies' filled levels in amorphous InGaZnO₄ were compared with the mean optical depths of states in two sorts of transistor, which were put down to vacancies only by comparison with DFT. On average HSE06's were 17 and 31% too shallow, DD-PBE0's 36 and 13% too deep, and HISS's within 15%. HSE06's gap of amorphous InGaZnO₄ is 21% under measured ones, and DD-PBE0's and HISS's are 8 to 9% over."}, {"for": ["Ga:Sn = 1:1, in cells of 154 atoms, cooled at 30 K/ps", "SnO₂, in cells of 156 atoms, cooled at 30 K/ps"], "about": "Plane-wave PAW DFT, in periodic amorphous cells of 52 to 72 metal atoms that a learned potential quenched and r²SCAN relaxed. r²SCAN found the structures, and the hybrids are single points there. DD-PBE0 has 1/ε∞ of exact exchange, and HISS is a double range-separated hybrid. \"HSE06, relaxed\" is no single point, but has each structure converged again in HSE06. At each charge DFT relaxed starting structures about the site, and for a full shell that stayed there a learned potential proposed more. The lowest form at the site was taken, which needn't be the lowest in the cell. Where hops were searched, it then settled, step by step, into any lower minimum that it reaches with its electrons kept, either over less than 0.2 eV or, if that minimum is no hop away, by a way no higher than its lowest hop. Values are for the settled form unless they say otherwise. A vacancy lies at that O site of the perfect film which is left over when all O are matched to those by the least movement, so it can move while trapped electrons stay on some of the same metals. An ionised one often settles at another site, and its main level then includes that move. Annealing, which wasn't done, would let an ionised one find lower sites and the glass close up further about it, and so raise its levels. Where no other start held two electrons, some moved metals or an O by 1 to 3 Å to make room for them, and how fast such a form arises is unknown. A formation energy has the Fermi level at the conduction edge, counts O from ½O₂ and H from ½H₂ at rest, and has Kumagai and Oba's correction for a charge's images. A level (q/q′) is the Fermi level at which those charges tie. Levels are counted from the same method's conduction edge in the perfect cell, with its atoms at rest, so a negative one is in the gap and a positive one in the band. A site that has no such form, as one that traps nothing, has no value. Two sites of a cell that give the same values, as where they lead to one form, count once. The methods share their sites, so they can agree on a difference that is only the sites' scatter, and the margin is only about one standard error of a difference. A random sample of defects was repeated, across some tens of amorphous oxides of In or Sn with various other cations. From each method's conduction edge, 136 levels lay on average 0.53 eV higher in r²SCAN than in the RPA with G₀W₀'s edge, and 0.38 higher in HSE06 (20 and 14% of G₀W₀'s gap). DD-PBE0's and HISS's differed from the RPA's by 2 and 4% of it (root mean squares), though their gaps are 19 and 23% wider. None of those was a one-electron level, or that of a hydroxyl's own search. Shallow forms may ionise in a larger cell. Nothing that this method gives for defects in this film has been checked against measurements. Against six measured amorphous oxides with Sn or Mg, HSE06's gaps were on average 31% too narrow, and HISS's and DD-PBE0's 12 and 15% off (root mean squares). What follows is of the same method in oxides of In, Ga and Zn alone. We found no measured thermodynamic level or formation energy of this defect in an amorphous film, so those and their trends with composition are unchecked. In crystalline ZnO, each method makes the vacancy deep, with no stable +1 charge, as is observed. Its filled level's depth there was 32% (1.0 eV) less than its absorption peak's energy in HSE06, which misses our bar of 0.8 eV, and 9 to 11% less in DD-PBE0 and HISS. With no bar set, 53 neutral vacancies' filled levels in amorphous InGaZnO₄ were compared with the mean optical depths of states in two sorts of transistor, which were put down to vacancies only by comparison with DFT. On average HSE06's were 17 and 31% too shallow, DD-PBE0's 36 and 13% too deep, and HISS's within 15%. HSE06's gap of amorphous InGaZnO₄ is 21% under measured ones, and DD-PBE0's and HISS's are 8 to 9% over."}], "members": [{"member": "Ga₂O₃, in cells of 180 atoms, cooled at 10 K/ps", "note": "Over 30 of 32 sites, with a standard error of about 0.06.", "r²SCAN": -0.5, "HSE06": -0.75, "DD-PBE0": -1.27, "HISS": -1.11, "HSE06, relaxed": -0.78}, {"member": "Ga:Sn = 1:1, in cells of 154 atoms, cooled at 30 K/ps", "note": "Over 12 of 12 sites, with a standard error of about 0.14. At 1 of the film's sites the form at charge 0 lies over 1 eV above another trap that its search found, and such sites raise the mean. At 1 of those 12 sites it rests on a form that is shallow in r²SCAN, with a filled level over the conduction edge or within 0.3 eV of it, and half or more of such forms ionised in a larger cell of an In–Ga–Zn oxide.", "r²SCAN": 0.0, "HSE06": -0.16, "DD-PBE0": -0.57, "HISS": -0.49, "HSE06, relaxed": -0.22}, {"member": "SnO₂, in cells of 156 atoms, cooled at 30 K/ps", "note": "Over 18 of 24 sites, with a standard error of about 0.13. At 5 of the film's sites the form at charge 0 lies over 1 eV above another trap that its search found, and such sites raise the mean. At 6 of those 18 sites it rests on a form that is shallow in r²SCAN, with a filled level over the conduction edge or within 0.3 eV of it, and half or more of such forms ionised in a larger cell of an In–Ga–Zn oxide.", "r²SCAN": 0.59, "HSE06": 0.44, "DD-PBE0": 0.11, "HISS": 0.12, "HSE06, relaxed": 0.37}], "agreement": {"margin": 0.19, "all methods": {"on_each_member's_sign": {"agree": 1, "disagree": 0, "too_close_to_tell": 2}, "on_each_pair's_order": {"agree": 3, "disagree": 0}}, "HSE06 against r²SCAN": {"on_each_member's_sign": {"agree": 2, "disagree": 0, "too_close_to_tell": 1}, "on_each_pair's_order": {"agree": 3, "disagree": 0}, "mean_difference": -0.187, "mean_absolute_difference_as_percent_of_the_mean_size": 51.4, "mean_absolute_difference_in_changes_between_members_as_percent_of_their_mean_size": 9.2}, "DD-PBE0 against r²SCAN": {"on_each_member's_sign": {"agree": 1, "disagree": 0, "too_close_to_tell": 2}, "on_each_pair's_order": {"agree": 3, "disagree": 0}, "mean_difference": -0.607, "mean_absolute_difference_as_percent_of_the_mean_size": 167.0, "mean_absolute_difference_in_changes_between_members_as_percent_of_their_mean_size": 26.6}, "HISS against r²SCAN": {"on_each_member's_sign": {"agree": 1, "disagree": 0, "too_close_to_tell": 2}, "on_each_pair's_order": {"agree": 3, "disagree": 0}, "mean_difference": -0.523, "mean_absolute_difference_as_percent_of_the_mean_size": 144.0, "mean_absolute_difference_in_changes_between_members_as_percent_of_their_mean_size": 12.8}, "HSE06, relaxed against r²SCAN": {"on_each_member's_sign": {"agree": 2, "disagree": 0, "too_close_to_tell": 1}, "on_each_pair's_order": {"agree": 3, "disagree": 0}, "mean_difference": -0.24, "mean_absolute_difference_as_percent_of_the_mean_size": 66.1, "mean_absolute_difference_in_changes_between_members_as_percent_of_their_mean_size": 5.5}}}, {"quantity": "the mean over sites of the formation energy at charge +2, in eV", "methods_and_checks": [{"for": ["Ga₂O₃, in cells of 180 atoms, cooled at 10 K/ps"], "about": "Plane-wave PAW DFT, in periodic amorphous cells of about 72 metal atoms that a learned potential quenched and r²SCAN relaxed. r²SCAN found the structures, and the hybrids are single points there. DD-PBE0 has 1/ε∞ of exact exchange, and HISS is a double range-separated hybrid. \"HSE06, relaxed\" is no single point, but has each structure converged again in HSE06. At each charge DFT relaxed starting structures about the site, and for a full shell that stayed there a learned potential proposed more. The lowest form at the site was taken, which needn't be the lowest in the cell. Where hops were searched, it then settled, step by step, into any lower minimum that it reaches with its electrons kept, either over less than 0.2 eV or, if that minimum is no hop away, by a way no higher than its lowest hop. Values are for the settled form unless they say otherwise. A vacancy lies at that O site of the perfect film which is left over when all O are matched to those by the least movement, so it can move while trapped electrons stay on some of the same metals. An ionised one often settles at another site, and its main level then includes that move. Annealing, which wasn't done, would let an ionised one find lower sites and the glass close up further about it, and so raise its levels. A formation energy has the Fermi level at the conduction edge, counts O from ½O₂ and H from ½H₂ at rest, and has Kumagai and Oba's correction for a charge's images. A level (q/q′) is the Fermi level at which those charges tie. Levels are counted from the same method's conduction edge in the perfect cell, with its atoms at rest, so a negative one is in the gap and a positive one in the band. A site that has no such form, as one that traps nothing, has no value. Two sites of a cell that give the same values, as where they lead to one form, count once. The methods share their sites, so they can agree on a difference that is only the sites' scatter, and the margin is only about one standard error of a difference. From each method's conduction edge, 29 levels lay on average 0.57 eV higher in r²SCAN than in the RPA with G₀W₀'s edge, and 0.40 higher in HSE06 (19 and 14% of G₀W₀'s gap). DD-PBE0's and HISS's differed from the RPA's by 2 and 5% of it (root mean squares), though their gaps are 17% wider. In a larger sample r²SCAN's offset from the RPA was about 60% greater in Ga₂O₃ than in In-rich films, and HSE06's 35% (from seven and eight levels), so both probably understate a fall in levels with Ga. Shallow forms may ionise in a larger cell, and are commonest in films with little Ga. We found no measured thermodynamic level or formation energy of this defect in an amorphous film, so those and their trends with composition are unchecked. In crystalline ZnO, each method makes the vacancy deep, with no stable +1 charge, as is observed. Its filled level's depth there was 32% (1.0 eV) less than its absorption peak's energy in HSE06, which misses our bar of 0.8 eV, and 9 to 11% less in DD-PBE0 and HISS. With no bar set, 53 neutral vacancies' filled levels in amorphous InGaZnO₄ were compared with the mean optical depths of states in two sorts of transistor, which were put down to vacancies only by comparison with DFT. On average HSE06's were 17 and 31% too shallow, DD-PBE0's 36 and 13% too deep, and HISS's within 15%. HSE06's gap of amorphous InGaZnO₄ is 21% under measured ones, and DD-PBE0's and HISS's are 8 to 9% over."}, {"for": ["Ga:Sn = 1:1, in cells of 154 atoms, cooled at 30 K/ps", "SnO₂, in cells of 156 atoms, cooled at 30 K/ps"], "about": "Plane-wave PAW DFT, in periodic amorphous cells of 52 to 72 metal atoms that a learned potential quenched and r²SCAN relaxed. r²SCAN found the structures, and the hybrids are single points there. DD-PBE0 has 1/ε∞ of exact exchange, and HISS is a double range-separated hybrid. \"HSE06, relaxed\" is no single point, but has each structure converged again in HSE06. At each charge DFT relaxed starting structures about the site, and for a full shell that stayed there a learned potential proposed more. The lowest form at the site was taken, which needn't be the lowest in the cell. Where hops were searched, it then settled, step by step, into any lower minimum that it reaches with its electrons kept, either over less than 0.2 eV or, if that minimum is no hop away, by a way no higher than its lowest hop. Values are for the settled form unless they say otherwise. A vacancy lies at that O site of the perfect film which is left over when all O are matched to those by the least movement, so it can move while trapped electrons stay on some of the same metals. An ionised one often settles at another site, and its main level then includes that move. Annealing, which wasn't done, would let an ionised one find lower sites and the glass close up further about it, and so raise its levels. Where no other start held two electrons, some moved metals or an O by 1 to 3 Å to make room for them, and how fast such a form arises is unknown. A formation energy has the Fermi level at the conduction edge, counts O from ½O₂ and H from ½H₂ at rest, and has Kumagai and Oba's correction for a charge's images. A level (q/q′) is the Fermi level at which those charges tie. Levels are counted from the same method's conduction edge in the perfect cell, with its atoms at rest, so a negative one is in the gap and a positive one in the band. A site that has no such form, as one that traps nothing, has no value. Two sites of a cell that give the same values, as where they lead to one form, count once. The methods share their sites, so they can agree on a difference that is only the sites' scatter, and the margin is only about one standard error of a difference. A random sample of defects was repeated, across some tens of amorphous oxides of In or Sn with various other cations. From each method's conduction edge, 136 levels lay on average 0.53 eV higher in r²SCAN than in the RPA with G₀W₀'s edge, and 0.38 higher in HSE06 (20 and 14% of G₀W₀'s gap). DD-PBE0's and HISS's differed from the RPA's by 2 and 4% of it (root mean squares), though their gaps are 19 and 23% wider. None of those was a one-electron level, or that of a hydroxyl's own search. Shallow forms may ionise in a larger cell. Nothing that this method gives for defects in this film has been checked against measurements. Against six measured amorphous oxides with Sn or Mg, HSE06's gaps were on average 31% too narrow, and HISS's and DD-PBE0's 12 and 15% off (root mean squares). What follows is of the same method in oxides of In, Ga and Zn alone. We found no measured thermodynamic level or formation energy of this defect in an amorphous film, so those and their trends with composition are unchecked. In crystalline ZnO, each method makes the vacancy deep, with no stable +1 charge, as is observed. Its filled level's depth there was 32% (1.0 eV) less than its absorption peak's energy in HSE06, which misses our bar of 0.8 eV, and 9 to 11% less in DD-PBE0 and HISS. With no bar set, 53 neutral vacancies' filled levels in amorphous InGaZnO₄ were compared with the mean optical depths of states in two sorts of transistor, which were put down to vacancies only by comparison with DFT. On average HSE06's were 17 and 31% too shallow, DD-PBE0's 36 and 13% too deep, and HISS's within 15%. HSE06's gap of amorphous InGaZnO₄ is 21% under measured ones, and DD-PBE0's and HISS's are 8 to 9% over."}], "members": [{"member": "Ga₂O₃, in cells of 180 atoms, cooled at 10 K/ps", "note": "Over 31 of 32 sites, with a standard error of about 0.13.", "r²SCAN": 4.57, "HSE06": 4.89, "DD-PBE0": 6.03, "HISS": 5.98, "HSE06, relaxed": 4.94}, {"member": "Ga:Sn = 1:1, in cells of 154 atoms, cooled at 30 K/ps", "note": "Over 12 of 12 sites, with a standard error of about 0.25.", "r²SCAN": 2.92, "HSE06": 3.05, "DD-PBE0": 3.92, "HISS": 4.05, "HSE06, relaxed": 3.16}, {"member": "SnO₂, in cells of 156 atoms, cooled at 30 K/ps", "note": "Over 22 of 24 sites, with a standard error of about 0.12.", "r²SCAN": 1.53, "HSE06": 1.57, "DD-PBE0": 2.28, "HISS": 2.63, "HSE06, relaxed": 1.68}], "agreement": {"margin": 0.35, "all methods": {"on_each_member's_sign": {"agree": 3, "disagree": 0}, "on_each_pair's_order": {"agree": 3, "disagree": 0}}, "HSE06 against r²SCAN": {"on_each_member's_sign": {"agree": 3, "disagree": 0}, "on_each_pair's_order": {"agree": 3, "disagree": 0}, "mean_difference": 0.163, "mean_absolute_difference_as_percent_of_the_mean_size": 5.4, "mean_absolute_difference_in_changes_between_members_as_percent_of_their_mean_size": 9.2}, "DD-PBE0 against r²SCAN": {"on_each_member's_sign": {"agree": 3, "disagree": 0}, "on_each_pair's_order": {"agree": 3, "disagree": 0}, "mean_difference": 1.07, "mean_absolute_difference_as_percent_of_the_mean_size": 35.6, "mean_absolute_difference_in_changes_between_members_as_percent_of_their_mean_size": 23.4}, "HISS against r²SCAN": {"on_each_member's_sign": {"agree": 3, "disagree": 0}, "on_each_pair's_order": {"agree": 3, "disagree": 0}, "mean_difference": 1.21, "mean_absolute_difference_as_percent_of_the_mean_size": 40.4, "mean_absolute_difference_in_changes_between_members_as_percent_of_their_mean_size": 10.2}, "HSE06, relaxed against r²SCAN": {"on_each_member's_sign": {"agree": 3, "disagree": 0}, "on_each_pair's_order": {"agree": 3, "disagree": 0}, "mean_difference": 0.253, "mean_absolute_difference_as_percent_of_the_mean_size": 8.4, "mean_absolute_difference_in_changes_between_members_as_percent_of_their_mean_size": 7.2}}}, {"quantity": "the mean over sites of the formation energy at charge 0, in eV", "methods_and_checks": [{"for": ["Ga₂O₃, in cells of 180 atoms, cooled at 10 K/ps"], "about": "Plane-wave PAW DFT, in periodic amorphous cells of about 72 metal atoms that a learned potential quenched and r²SCAN relaxed. r²SCAN found the structures, and the hybrids are single points there. DD-PBE0 has 1/ε∞ of exact exchange, and HISS is a double range-separated hybrid. \"HSE06, relaxed\" is no single point, but has each structure converged again in HSE06. At each charge DFT relaxed starting structures about the site, and for a full shell that stayed there a learned potential proposed more. The lowest form at the site was taken, which needn't be the lowest in the cell. Where hops were searched, it then settled, step by step, into any lower minimum that it reaches with its electrons kept, either over less than 0.2 eV or, if that minimum is no hop away, by a way no higher than its lowest hop. Values are for the settled form unless they say otherwise. A vacancy lies at that O site of the perfect film which is left over when all O are matched to those by the least movement, so it can move while trapped electrons stay on some of the same metals. An ionised one often settles at another site, and its main level then includes that move. Annealing, which wasn't done, would let an ionised one find lower sites and the glass close up further about it, and so raise its levels. A formation energy has the Fermi level at the conduction edge, counts O from ½O₂ and H from ½H₂ at rest, and has Kumagai and Oba's correction for a charge's images. A level (q/q′) is the Fermi level at which those charges tie. Levels are counted from the same method's conduction edge in the perfect cell, with its atoms at rest, so a negative one is in the gap and a positive one in the band. A site that has no such form, as one that traps nothing, has no value. Two sites of a cell that give the same values, as where they lead to one form, count once. The methods share their sites, so they can agree on a difference that is only the sites' scatter, and the margin is only about one standard error of a difference. From each method's conduction edge, 29 levels lay on average 0.57 eV higher in r²SCAN than in the RPA with G₀W₀'s edge, and 0.40 higher in HSE06 (19 and 14% of G₀W₀'s gap). DD-PBE0's and HISS's differed from the RPA's by 2 and 5% of it (root mean squares), though their gaps are 17% wider. In a larger sample r²SCAN's offset from the RPA was about 60% greater in Ga₂O₃ than in In-rich films, and HSE06's 35% (from seven and eight levels), so both probably understate a fall in levels with Ga. Shallow forms may ionise in a larger cell, and are commonest in films with little Ga. We found no measured thermodynamic level or formation energy of this defect in an amorphous film, so those and their trends with composition are unchecked. In crystalline ZnO, each method makes the vacancy deep, with no stable +1 charge, as is observed. Its filled level's depth there was 32% (1.0 eV) less than its absorption peak's energy in HSE06, which misses our bar of 0.8 eV, and 9 to 11% less in DD-PBE0 and HISS. With no bar set, 53 neutral vacancies' filled levels in amorphous InGaZnO₄ were compared with the mean optical depths of states in two sorts of transistor, which were put down to vacancies only by comparison with DFT. On average HSE06's were 17 and 31% too shallow, DD-PBE0's 36 and 13% too deep, and HISS's within 15%. HSE06's gap of amorphous InGaZnO₄ is 21% under measured ones, and DD-PBE0's and HISS's are 8 to 9% over."}, {"for": ["Ga:Sn = 1:1, in cells of 154 atoms, cooled at 30 K/ps", "SnO₂, in cells of 156 atoms, cooled at 30 K/ps"], "about": "Plane-wave PAW DFT, in periodic amorphous cells of 52 to 72 metal atoms that a learned potential quenched and r²SCAN relaxed. r²SCAN found the structures, and the hybrids are single points there. DD-PBE0 has 1/ε∞ of exact exchange, and HISS is a double range-separated hybrid. \"HSE06, relaxed\" is no single point, but has each structure converged again in HSE06. At each charge DFT relaxed starting structures about the site, and for a full shell that stayed there a learned potential proposed more. The lowest form at the site was taken, which needn't be the lowest in the cell. Where hops were searched, it then settled, step by step, into any lower minimum that it reaches with its electrons kept, either over less than 0.2 eV or, if that minimum is no hop away, by a way no higher than its lowest hop. Values are for the settled form unless they say otherwise. A vacancy lies at that O site of the perfect film which is left over when all O are matched to those by the least movement, so it can move while trapped electrons stay on some of the same metals. An ionised one often settles at another site, and its main level then includes that move. Annealing, which wasn't done, would let an ionised one find lower sites and the glass close up further about it, and so raise its levels. Where no other start held two electrons, some moved metals or an O by 1 to 3 Å to make room for them, and how fast such a form arises is unknown. A formation energy has the Fermi level at the conduction edge, counts O from ½O₂ and H from ½H₂ at rest, and has Kumagai and Oba's correction for a charge's images. A level (q/q′) is the Fermi level at which those charges tie. Levels are counted from the same method's conduction edge in the perfect cell, with its atoms at rest, so a negative one is in the gap and a positive one in the band. A site that has no such form, as one that traps nothing, has no value. Two sites of a cell that give the same values, as where they lead to one form, count once. The methods share their sites, so they can agree on a difference that is only the sites' scatter, and the margin is only about one standard error of a difference. A random sample of defects was repeated, across some tens of amorphous oxides of In or Sn with various other cations. From each method's conduction edge, 136 levels lay on average 0.53 eV higher in r²SCAN than in the RPA with G₀W₀'s edge, and 0.38 higher in HSE06 (20 and 14% of G₀W₀'s gap). DD-PBE0's and HISS's differed from the RPA's by 2 and 4% of it (root mean squares), though their gaps are 19 and 23% wider. None of those was a one-electron level, or that of a hydroxyl's own search. Shallow forms may ionise in a larger cell. Nothing that this method gives for defects in this film has been checked against measurements. Against six measured amorphous oxides with Sn or Mg, HSE06's gaps were on average 31% too narrow, and HISS's and DD-PBE0's 12 and 15% off (root mean squares). What follows is of the same method in oxides of In, Ga and Zn alone. We found no measured thermodynamic level or formation energy of this defect in an amorphous film, so those and their trends with composition are unchecked. In crystalline ZnO, each method makes the vacancy deep, with no stable +1 charge, as is observed. Its filled level's depth there was 32% (1.0 eV) less than its absorption peak's energy in HSE06, which misses our bar of 0.8 eV, and 9 to 11% less in DD-PBE0 and HISS. With no bar set, 53 neutral vacancies' filled levels in amorphous InGaZnO₄ were compared with the mean optical depths of states in two sorts of transistor, which were put down to vacancies only by comparison with DFT. On average HSE06's were 17 and 31% too shallow, DD-PBE0's 36 and 13% too deep, and HISS's within 15%. HSE06's gap of amorphous InGaZnO₄ is 21% under measured ones, and DD-PBE0's and HISS's are 8 to 9% over."}], "members": [{"member": "Ga₂O₃, in cells of 180 atoms, cooled at 10 K/ps", "note": "Over 32 of 32 sites, with a standard error of about 0.07.", "r²SCAN": 4.11, "HSE06": 3.92, "DD-PBE0": 4.03, "HISS": 4.3, "HSE06, relaxed": 3.92}, {"member": "Ga:Sn = 1:1, in cells of 154 atoms, cooled at 30 K/ps", "note": "Over 12 of 12 sites, with a standard error of about 0.17. At 1 of the film's sites the form at charge 0 lies over 1 eV above another trap that its search found, and such sites raise the mean. At 1 of those 12 sites it rests on a form that is shallow in r²SCAN, with a filled level over the conduction edge or within 0.3 eV of it, and half or more of such forms ionised in a larger cell of an In–Ga–Zn oxide.", "r²SCAN": 3.38, "HSE06": 3.17, "DD-PBE0": 3.24, "HISS": 3.56, "HSE06, relaxed": 3.17}, {"member": "SnO₂, in cells of 156 atoms, cooled at 30 K/ps", "note": "Over 21 of 24 sites, with a standard error of about 0.22. At 5 of the film's sites the form at charge 0 lies over 1 eV above another trap that its search found, and such sites raise the mean. At 6 of those 21 sites it rests on a form that is shallow in r²SCAN, with a filled level over the conduction edge or within 0.3 eV of it, and half or more of such forms ionised in a larger cell of an In–Ga–Zn oxide.", "r²SCAN": 3.29, "HSE06": 3.08, "DD-PBE0": 3.12, "HISS": 3.57, "HSE06, relaxed": 3.07}], "agreement": {"margin": 0.31, "all methods": {"on_each_member's_sign": {"agree": 3, "disagree": 0}, "on_each_pair's_order": {"agree": 2, "disagree": 0, "too_close_to_tell": 1}}, "HSE06 against r²SCAN": {"on_each_member's_sign": {"agree": 3, "disagree": 0}, "on_each_pair's_order": {"agree": 2, "disagree": 0, "too_close_to_tell": 1}, "mean_difference": -0.203, "mean_absolute_difference_as_percent_of_the_mean_size": 5.7, "mean_absolute_difference_in_changes_between_members_as_percent_of_their_mean_size": 2.4}, "DD-PBE0 against r²SCAN": {"on_each_member's_sign": {"agree": 3, "disagree": 0}, "on_each_pair's_order": {"agree": 2, "disagree": 0, "too_close_to_tell": 1}, "mean_difference": -0.13, "mean_absolute_difference_as_percent_of_the_mean_size": 3.6, "mean_absolute_difference_in_changes_between_members_as_percent_of_their_mean_size": 11.0}, "HISS against r²SCAN": {"on_each_member's_sign": {"agree": 3, "disagree": 0}, "on_each_pair's_order": {"agree": 2, "disagree": 0, "too_close_to_tell": 1}, "mean_difference": 0.217, "mean_absolute_difference_as_percent_of_the_mean_size": 6.0, "mean_absolute_difference_in_changes_between_members_as_percent_of_their_mean_size": 12.2}, "HSE06, relaxed against r²SCAN": {"on_each_member's_sign": {"agree": 3, "disagree": 0}, "on_each_pair's_order": {"agree": 2, "disagree": 0, "too_close_to_tell": 1}, "mean_difference": -0.207, "mean_absolute_difference_as_percent_of_the_mean_size": 5.8, "mean_absolute_difference_in_changes_between_members_as_percent_of_their_mean_size": 3.7}}}, {"quantity": "the mean over sites of the trapped electrons' Kohn–Sham level, where it's the highest filled one, at charge 0, from the conduction edge, in eV", "methods_and_checks": [{"for": ["Ga₂O₃, in cells of 180 atoms, cooled at 10 K/ps"], "about": "Plane-wave PAW DFT, in periodic amorphous cells of about 72 metal atoms that a learned potential quenched and r²SCAN relaxed. r²SCAN found the structures, and the hybrids are single points there. DD-PBE0 has 1/ε∞ of exact exchange, and HISS is a double range-separated hybrid. \"HSE06, relaxed\" is no single point, but has each structure converged again in HSE06. At each charge DFT relaxed starting structures about the site, and for a full shell that stayed there a learned potential proposed more. The lowest form at the site was taken, which needn't be the lowest in the cell. Where hops were searched, it then settled, step by step, into any lower minimum that it reaches with its electrons kept, either over less than 0.2 eV or, if that minimum is no hop away, by a way no higher than its lowest hop. Values are for the settled form unless they say otherwise. A vacancy lies at that O site of the perfect film which is left over when all O are matched to those by the least movement, so it can move while trapped electrons stay on some of the same metals. An ionised one often settles at another site, and its main level then includes that move. Annealing, which wasn't done, would let an ionised one find lower sites and the glass close up further about it, and so raise its levels. A formation energy has the Fermi level at the conduction edge, counts O from ½O₂ and H from ½H₂ at rest, and has Kumagai and Oba's correction for a charge's images. A level (q/q′) is the Fermi level at which those charges tie. Levels are counted from the same method's conduction edge in the perfect cell, with its atoms at rest, so a negative one is in the gap and a positive one in the band. A site that has no such form, as one that traps nothing, has no value. Two sites of a cell that give the same values, as where they lead to one form, count once. The methods share their sites, so they can agree on a difference that is only the sites' scatter, and the margin is only about one standard error of a difference. From each method's conduction edge, 29 levels lay on average 0.57 eV higher in r²SCAN than in the RPA with G₀W₀'s edge, and 0.40 higher in HSE06 (19 and 14% of G₀W₀'s gap). DD-PBE0's and HISS's differed from the RPA's by 2 and 5% of it (root mean squares), though their gaps are 17% wider. In a larger sample r²SCAN's offset from the RPA was about 60% greater in Ga₂O₃ than in In-rich films, and HSE06's 35% (from seven and eight levels), so both probably understate a fall in levels with Ga. Shallow forms may ionise in a larger cell, and are commonest in films with little Ga. We found no measured thermodynamic level or formation energy of this defect in an amorphous film, so those and their trends with composition are unchecked. In crystalline ZnO, each method makes the vacancy deep, with no stable +1 charge, as is observed. Its filled level's depth there was 32% (1.0 eV) less than its absorption peak's energy in HSE06, which misses our bar of 0.8 eV, and 9 to 11% less in DD-PBE0 and HISS. With no bar set, 53 neutral vacancies' filled levels in amorphous InGaZnO₄ were compared with the mean optical depths of states in two sorts of transistor, which were put down to vacancies only by comparison with DFT. On average HSE06's were 17 and 31% too shallow, DD-PBE0's 36 and 13% too deep, and HISS's within 15%. HSE06's gap of amorphous InGaZnO₄ is 21% under measured ones, and DD-PBE0's and HISS's are 8 to 9% over."}, {"for": ["Ga:Sn = 1:1, in cells of 154 atoms, cooled at 30 K/ps", "SnO₂, in cells of 156 atoms, cooled at 30 K/ps"], "about": "Plane-wave PAW DFT, in periodic amorphous cells of 52 to 72 metal atoms that a learned potential quenched and r²SCAN relaxed. r²SCAN found the structures, and the hybrids are single points there. DD-PBE0 has 1/ε∞ of exact exchange, and HISS is a double range-separated hybrid. \"HSE06, relaxed\" is no single point, but has each structure converged again in HSE06. At each charge DFT relaxed starting structures about the site, and for a full shell that stayed there a learned potential proposed more. The lowest form at the site was taken, which needn't be the lowest in the cell. Where hops were searched, it then settled, step by step, into any lower minimum that it reaches with its electrons kept, either over less than 0.2 eV or, if that minimum is no hop away, by a way no higher than its lowest hop. Values are for the settled form unless they say otherwise. A vacancy lies at that O site of the perfect film which is left over when all O are matched to those by the least movement, so it can move while trapped electrons stay on some of the same metals. An ionised one often settles at another site, and its main level then includes that move. Annealing, which wasn't done, would let an ionised one find lower sites and the glass close up further about it, and so raise its levels. Where no other start held two electrons, some moved metals or an O by 1 to 3 Å to make room for them, and how fast such a form arises is unknown. A formation energy has the Fermi level at the conduction edge, counts O from ½O₂ and H from ½H₂ at rest, and has Kumagai and Oba's correction for a charge's images. A level (q/q′) is the Fermi level at which those charges tie. Levels are counted from the same method's conduction edge in the perfect cell, with its atoms at rest, so a negative one is in the gap and a positive one in the band. A site that has no such form, as one that traps nothing, has no value. Two sites of a cell that give the same values, as where they lead to one form, count once. The methods share their sites, so they can agree on a difference that is only the sites' scatter, and the margin is only about one standard error of a difference. A random sample of defects was repeated, across some tens of amorphous oxides of In or Sn with various other cations. From each method's conduction edge, 136 levels lay on average 0.53 eV higher in r²SCAN than in the RPA with G₀W₀'s edge, and 0.38 higher in HSE06 (20 and 14% of G₀W₀'s gap). DD-PBE0's and HISS's differed from the RPA's by 2 and 4% of it (root mean squares), though their gaps are 19 and 23% wider. None of those was a one-electron level, or that of a hydroxyl's own search. Shallow forms may ionise in a larger cell. Nothing that this method gives for defects in this film has been checked against measurements. Against six measured amorphous oxides with Sn or Mg, HSE06's gaps were on average 31% too narrow, and HISS's and DD-PBE0's 12 and 15% off (root mean squares). What follows is of the same method in oxides of In, Ga and Zn alone. We found no measured thermodynamic level or formation energy of this defect in an amorphous film, so those and their trends with composition are unchecked. In crystalline ZnO, each method makes the vacancy deep, with no stable +1 charge, as is observed. Its filled level's depth there was 32% (1.0 eV) less than its absorption peak's energy in HSE06, which misses our bar of 0.8 eV, and 9 to 11% less in DD-PBE0 and HISS. With no bar set, 53 neutral vacancies' filled levels in amorphous InGaZnO₄ were compared with the mean optical depths of states in two sorts of transistor, which were put down to vacancies only by comparison with DFT. On average HSE06's were 17 and 31% too shallow, DD-PBE0's 36 and 13% too deep, and HISS's within 15%. HSE06's gap of amorphous InGaZnO₄ is 21% under measured ones, and DD-PBE0's and HISS's are 8 to 9% over."}], "members": [{"member": "Ga₂O₃, in cells of 180 atoms, cooled at 10 K/ps", "note": "Over 29 of 32 sites, with a standard error of about 0.07. It leaves out any site whose level is buried in the valence band in one of these methods, and so may be too shallow.", "r²SCAN": -1.72, "HSE06": -2.47, "DD-PBE0": -3.61, "HISS": -3.14, "HSE06, relaxed": -2.49}, {"member": "Ga:Sn = 1:1, in cells of 154 atoms, cooled at 30 K/ps", "note": "Over 12 of 12 sites, with a standard error of about 0.14. It leaves out any site whose level is buried in the valence band in one of these methods, and so may be too shallow. At 1 of those 12 sites it rests on a form that is shallow in r²SCAN, with a filled level over the conduction edge or within 0.3 eV of it, and half or more of such forms ionised in a larger cell of an In–Ga–Zn oxide.", "r²SCAN": -1.06, "HSE06": -1.69, "DD-PBE0": -2.58, "HISS": -2.3, "HSE06, relaxed": -1.81}, {"member": "SnO₂, in cells of 156 atoms, cooled at 30 K/ps", "note": "Over 20 of 24 sites, with a standard error of about 0.09. It leaves out any site whose level is buried in the valence band in one of these methods, and so may be too shallow. At 6 of those 20 sites it rests on a form that is shallow in r²SCAN, with a filled level over the conduction edge or within 0.3 eV of it, and half or more of such forms ionised in a larger cell of an In–Ga–Zn oxide.", "r²SCAN": -0.43, "HSE06": -0.92, "DD-PBE0": -1.63, "HISS": -1.42, "HSE06, relaxed": -1.11}], "agreement": {"margin": 0.2, "all methods": {"on_each_member's_sign": {"agree": 3, "disagree": 0}, "on_each_pair's_order": {"agree": 3, "disagree": 0}}, "HSE06 against r²SCAN": {"on_each_member's_sign": {"agree": 3, "disagree": 0}, "on_each_pair's_order": {"agree": 3, "disagree": 0}, "mean_difference": -0.623, "mean_absolute_difference_as_percent_of_the_mean_size": 58.3, "mean_absolute_difference_in_changes_between_members_as_percent_of_their_mean_size": 20.2}, "DD-PBE0 against r²SCAN": {"on_each_member's_sign": {"agree": 3, "disagree": 0}, "on_each_pair's_order": {"agree": 3, "disagree": 0}, "mean_difference": -1.54, "mean_absolute_difference_as_percent_of_the_mean_size": 143.6, "mean_absolute_difference_in_changes_between_members_as_percent_of_their_mean_size": 53.5}, "HISS against r²SCAN": {"on_each_member's_sign": {"agree": 3, "disagree": 0}, "on_each_pair's_order": {"agree": 3, "disagree": 0}, "mean_difference": -1.22, "mean_absolute_difference_as_percent_of_the_mean_size": 113.7, "mean_absolute_difference_in_changes_between_members_as_percent_of_their_mean_size": 33.3}, "HSE06, relaxed against r²SCAN": {"on_each_member's_sign": {"agree": 3, "disagree": 0}, "on_each_pair's_order": {"agree": 3, "disagree": 0}, "mean_difference": -0.733, "mean_absolute_difference_as_percent_of_the_mean_size": 68.5, "mean_absolute_difference_in_changes_between_members_as_percent_of_their_mean_size": 7.0}}}, {"quantity": "the mean over sites of the barrier of the lowest hop found at charge +2 (the vacancy moves), in eV", "methods_and_checks": [{"for": ["Ga₂O₃, in cells of 180 atoms, cooled at 10 K/ps"], "about": "Plane-wave PAW DFT, in periodic amorphous cells of about 72 metal atoms that a learned potential quenched and r²SCAN relaxed. r²SCAN found the structures, and the hybrids are single points there. DD-PBE0 has 1/ε∞ of exact exchange, and HISS is a double range-separated hybrid. \"HSE06, relaxed\" is no single point, but has each structure converged again in HSE06. At each charge DFT relaxed starting structures about the site, and for a full shell that stayed there a learned potential proposed more. The lowest form at the site was taken, which needn't be the lowest in the cell. Where hops were searched, it then settled, step by step, into any lower minimum that it reaches with its electrons kept, either over less than 0.2 eV or, if that minimum is no hop away, by a way no higher than its lowest hop. Values are for the settled form unless they say otherwise. A vacancy lies at that O site of the perfect film which is left over when all O are matched to those by the least movement, so it can move while trapped electrons stay on some of the same metals. An ionised one often settles at another site, and its main level then includes that move. Annealing, which wasn't done, would let an ionised one find lower sites and the glass close up further about it, and so raise its levels. A hop moves an O or H by over 1.5 Å to another site, or changes what an H is bonded to. It keeps any trapped electrons at every minimum and saddle on its way, and in r²SCAN has a barrier back of at least 0.15 eV. Its barrier is r²SCAN's highest saddle over the start, with no zero-point energy or correction for images. Where it has several, those within 0.1 eV of that one were tested too, and some lower ones, as where its prefactor is large. Its rate adds the waiting time over any of them that lengthens the wait by a quarter or more in some method. An untested one may still be the slowest. A rate is along that one way, and counts no time in any minimum but the start. A hop's end may fall further. A single hop may be undone, so these aren't the activation energies of diffusion. A hop is a site's lowest of its sort in r²SCAN, even where the defect would sooner ionise. A site has no value where none of that sort was converged, and may have none where its search suggests a lower one, so those that have one needn't be typical. Nor has it one in a method in which the hop is shallow, with a filled level at its start or a counted saddle over the conduction edge or within 0.3 eV of it. Two sites of a cell that give the same values, as where they lead to one form, count once. The methods share their sites, so they can agree on a difference that is only the sites' scatter, and the margin is only about one standard error of a difference. Against the RPA at the same structures, 36 barriers of defects with H were on average 12% lower in r²SCAN, and 7 to 8% in HSE06 and DD-PBE0, while HISS's scattered by 12%. For 24 of bare vacancies, the root mean square difference was 5% in HSE06 and DD-PBE0, 10% in r²SCAN and 14% in HISS. Converged again in cells eight times as large, in r²SCAN at the lower cutoff, 61 barriers moved by 0.10 eV (root mean square; 12% of their mean), and most where the defect rearranges the film widely. Nine more had saddles whose filled level lay over r²SCAN's conduction edge or within 0.3 eV of it, and at least four of those ionised. Even with their electrons kept at the defect, the nine fell by 25% on average (17% in HSE06 at those structures), and two by over 75%. We found no measured barrier or rate that is known to be this defect's, so these values are unchecked. Models of films' anneals and transistors' drift that were built on like calculations have missed their tests against measurements."}, {"for": ["Ga:Sn = 1:1, in cells of 154 atoms, cooled at 30 K/ps", "SnO₂, in cells of 156 atoms, cooled at 30 K/ps"], "about": "Plane-wave PAW DFT, in periodic amorphous cells of 52 to 72 metal atoms that a learned potential quenched and r²SCAN relaxed. r²SCAN found the structures, and the hybrids are single points there. DD-PBE0 has 1/ε∞ of exact exchange, and HISS is a double range-separated hybrid. \"HSE06, relaxed\" is no single point, but has each structure converged again in HSE06. At each charge DFT relaxed starting structures about the site, and for a full shell that stayed there a learned potential proposed more. The lowest form at the site was taken, which needn't be the lowest in the cell. Where hops were searched, it then settled, step by step, into any lower minimum that it reaches with its electrons kept, either over less than 0.2 eV or, if that minimum is no hop away, by a way no higher than its lowest hop. Values are for the settled form unless they say otherwise. A vacancy lies at that O site of the perfect film which is left over when all O are matched to those by the least movement, so it can move while trapped electrons stay on some of the same metals. An ionised one often settles at another site, and its main level then includes that move. Annealing, which wasn't done, would let an ionised one find lower sites and the glass close up further about it, and so raise its levels. Where no other start held two electrons, some moved metals or an O by 1 to 3 Å to make room for them, and how fast such a form arises is unknown. A hop moves an O or H by over 1.5 Å to another site, or changes what an H is bonded to. It keeps any trapped electrons at every minimum and saddle on its way, and in r²SCAN has a barrier back of at least 0.15 eV. Its barrier is r²SCAN's highest saddle over the start, with no zero-point energy or correction for images. Where it has several, those within 0.1 eV of that one were tested too, and some lower ones, as where its prefactor is large. Its rate adds the waiting time over any of them that lengthens the wait by a quarter or more in some method. An untested one may still be the slowest. A rate is along that one way, and counts no time in any minimum but the start. A hop's end may fall further. A single hop may be undone, so these aren't the activation energies of diffusion. A hop is a site's lowest of its sort in r²SCAN, even where the defect would sooner ionise. A site has no value where none of that sort was converged, and may have none where its search suggests a lower one, so those that have one needn't be typical. Nor has it one in a method in which the hop is shallow, with a filled level at its start or a counted saddle over the conduction edge or within 0.3 eV of it. Two sites of a cell that give the same values, as where they lead to one form, count once. The methods share their sites, so they can agree on a difference that is only the sites' scatter, and the margin is only about one standard error of a difference. A random sample of defects was repeated, across some tens of amorphous oxides of In or Sn with various other cations. Against the RPA at the same structures, 227 barriers differed by 14% of their mean in r²SCAN, 8% in HSE06, 7% in DD-PBE0 and 18% in HISS (root mean squares). On average r²SCAN's were 7% lower, and HISS's 7% higher. The following tests are of the same methods in amorphous In–Ga–Zn oxides, and not in this film. Converged again in cells eight times as large, in r²SCAN at the lower cutoff, 61 barriers moved by 0.10 eV (root mean square; 12% of their mean), and most where the defect rearranges the film widely. Nine more had saddles whose filled level lay over r²SCAN's conduction edge or within 0.3 eV of it, and at least four of those ionised. Even with their electrons kept at the defect, the nine fell by 25% on average (17% in HSE06 at those structures), and two by over 75%. Nothing that this method gives for defects in this film has been checked against measurements. Against six measured amorphous oxides with Sn or Mg, HSE06's gaps were on average 31% too narrow, and HISS's and DD-PBE0's 12 and 15% off (root mean squares). What follows is of the same method in oxides of In, Ga and Zn alone. We found no measured barrier or rate that is known to be this defect's, so these values are unchecked. Models of films' anneals and transistors' drift that were built on like calculations have missed their tests against measurements."}], "members": [{"member": "Ga₂O₃, in cells of 180 atoms, cooled at 10 K/ps", "note": "Over 31 of 32 sites, with a standard error of about 0.05.", "r²SCAN": 0.56, "HSE06": 0.56, "DD-PBE0": 0.57, "HISS": 0.56, "HSE06, relaxed": 0.56}, {"member": "Ga:Sn = 1:1, in cells of 154 atoms, cooled at 30 K/ps", "note": "Over 11 of 12 sites, with a standard error of about 0.12.", "r²SCAN": 0.69, "HSE06": 0.7, "DD-PBE0": 0.71, "HISS": 0.75, "HSE06, relaxed": 0.7}, {"member": "SnO₂, in cells of 156 atoms, cooled at 30 K/ps", "note": "Over 21 of 24 sites, with a standard error of about 0.10.", "r²SCAN": 0.74, "HSE06": 0.76, "DD-PBE0": 0.76, "HISS": 0.79, "HSE06, relaxed": 0.75}], "agreement": {"margin": 0.16, "all methods": {"on_each_member's_sign": {"agree": 3, "disagree": 0}, "on_each_pair's_order": {"agree": 1, "disagree": 0, "too_close_to_tell": 2}}, "HSE06 against r²SCAN": {"on_each_member's_sign": {"agree": 3, "disagree": 0}, "on_each_pair's_order": {"agree": 1, "disagree": 0, "too_close_to_tell": 2}, "mean_difference": 0.01, "mean_absolute_difference_as_percent_of_the_mean_size": 1.5, "mean_absolute_difference_in_changes_between_members_as_percent_of_their_mean_size": null}, "DD-PBE0 against r²SCAN": {"on_each_member's_sign": {"agree": 3, "disagree": 0}, "on_each_pair's_order": {"agree": 1, "disagree": 0, "too_close_to_tell": 2}, "mean_difference": 0.0167, "mean_absolute_difference_as_percent_of_the_mean_size": 2.5, "mean_absolute_difference_in_changes_between_members_as_percent_of_their_mean_size": null}, "HISS against r²SCAN": {"on_each_member's_sign": {"agree": 3, "disagree": 0}, "on_each_pair's_order": {"agree": 1, "disagree": 0, "too_close_to_tell": 2}, "mean_difference": 0.0367, "mean_absolute_difference_as_percent_of_the_mean_size": 5.5, "mean_absolute_difference_in_changes_between_members_as_percent_of_their_mean_size": null}, "HSE06, relaxed against r²SCAN": {"on_each_member's_sign": {"agree": 3, "disagree": 0}, "on_each_pair's_order": {"agree": 1, "disagree": 0, "too_close_to_tell": 2}, "mean_difference": 0.00667, "mean_absolute_difference_as_percent_of_the_mean_size": 1.0, "mean_absolute_difference_in_changes_between_members_as_percent_of_their_mean_size": null}}}, {"quantity": "the mean over sites of log10 of the rate per second of the lowest hop found at charge +2 (the vacancy moves), at 400 °C", "methods_and_checks": [{"for": ["Ga₂O₃, in cells of 180 atoms, cooled at 10 K/ps"], "about": "Plane-wave PAW DFT, in periodic amorphous cells of about 72 metal atoms that a learned potential quenched and r²SCAN relaxed. r²SCAN found the structures, and the hybrids are single points there. DD-PBE0 has 1/ε∞ of exact exchange, and HISS is a double range-separated hybrid. \"HSE06, relaxed\" is no single point, but has each structure converged again in HSE06. At each charge DFT relaxed starting structures about the site, and for a full shell that stayed there a learned potential proposed more. The lowest form at the site was taken, which needn't be the lowest in the cell. Where hops were searched, it then settled, step by step, into any lower minimum that it reaches with its electrons kept, either over less than 0.2 eV or, if that minimum is no hop away, by a way no higher than its lowest hop. Values are for the settled form unless they say otherwise. A vacancy lies at that O site of the perfect film which is left over when all O are matched to those by the least movement, so it can move while trapped electrons stay on some of the same metals. An ionised one often settles at another site, and its main level then includes that move. Annealing, which wasn't done, would let an ionised one find lower sites and the glass close up further about it, and so raise its levels. A hop moves an O or H by over 1.5 Å to another site, or changes what an H is bonded to. It keeps any trapped electrons at every minimum and saddle on its way, and in r²SCAN has a barrier back of at least 0.15 eV. Its barrier is r²SCAN's highest saddle over the start, with no zero-point energy or correction for images. Where it has several, those within 0.1 eV of that one were tested too, and some lower ones, as where its prefactor is large. Its rate adds the waiting time over any of them that lengthens the wait by a quarter or more in some method. An untested one may still be the slowest. A rate is along that one way, and counts no time in any minimum but the start. A hop's end may fall further. A single hop may be undone, so these aren't the activation energies of diffusion. A hop is a site's lowest of its sort in r²SCAN, even where the defect would sooner ionise. A site has no value where none of that sort was converged, and may have none where its search suggests a lower one, so those that have one needn't be typical. Nor has it one in a method in which the hop is shallow, with a filled level at its start or a counted saddle over the conduction edge or within 0.3 eV of it. Rates are from harmonic transition-state theory with quantum modes and no thermal expansion, times Skodje and Truhlar's tunnelling factor for a parabolic barrier. A prefactor is one saddle's rate divided by exp(−barrier/kT), so it includes the zero-point energy, which the barrier leaves out. Every method's rate has r²SCAN's prefactor, in which any other mode within 15 cm⁻¹ of zero counts as 15. Two sites of a cell that give the same values, as where they lead to one form, count once. The methods share their sites, so they can agree on a difference that is only the sites' scatter, and the margin is only about one standard error of a difference. Against the RPA at the same structures, 36 barriers of defects with H were on average 12% lower in r²SCAN, and 7 to 8% in HSE06 and DD-PBE0, while HISS's scattered by 12%. For 24 of bare vacancies, the root mean square difference was 5% in HSE06 and DD-PBE0, 10% in r²SCAN and 14% in HISS. Converged again in cells eight times as large, in r²SCAN at the lower cutoff, 61 barriers moved by 0.10 eV (root mean square; 12% of their mean), and most where the defect rearranges the film widely. Nine more had saddles whose filled level lay over r²SCAN's conduction edge or within 0.3 eV of it, and at least four of those ionised. Even with their electrons kept at the defect, the nine fell by 25% on average (17% in HSE06 at those structures), and two by over 75%. We found no measured barrier or rate that is known to be this defect's, so these values are unchecked. Models of films' anneals and transistors' drift that were built on like calculations have missed their tests against measurements."}, {"for": ["Ga:Sn = 1:1, in cells of 154 atoms, cooled at 30 K/ps", "SnO₂, in cells of 156 atoms, cooled at 30 K/ps"], "about": "Plane-wave PAW DFT, in periodic amorphous cells of 52 to 72 metal atoms that a learned potential quenched and r²SCAN relaxed. r²SCAN found the structures, and the hybrids are single points there. DD-PBE0 has 1/ε∞ of exact exchange, and HISS is a double range-separated hybrid. \"HSE06, relaxed\" is no single point, but has each structure converged again in HSE06. At each charge DFT relaxed starting structures about the site, and for a full shell that stayed there a learned potential proposed more. The lowest form at the site was taken, which needn't be the lowest in the cell. Where hops were searched, it then settled, step by step, into any lower minimum that it reaches with its electrons kept, either over less than 0.2 eV or, if that minimum is no hop away, by a way no higher than its lowest hop. Values are for the settled form unless they say otherwise. A vacancy lies at that O site of the perfect film which is left over when all O are matched to those by the least movement, so it can move while trapped electrons stay on some of the same metals. An ionised one often settles at another site, and its main level then includes that move. Annealing, which wasn't done, would let an ionised one find lower sites and the glass close up further about it, and so raise its levels. Where no other start held two electrons, some moved metals or an O by 1 to 3 Å to make room for them, and how fast such a form arises is unknown. A hop moves an O or H by over 1.5 Å to another site, or changes what an H is bonded to. It keeps any trapped electrons at every minimum and saddle on its way, and in r²SCAN has a barrier back of at least 0.15 eV. Its barrier is r²SCAN's highest saddle over the start, with no zero-point energy or correction for images. Where it has several, those within 0.1 eV of that one were tested too, and some lower ones, as where its prefactor is large. Its rate adds the waiting time over any of them that lengthens the wait by a quarter or more in some method. An untested one may still be the slowest. A rate is along that one way, and counts no time in any minimum but the start. A hop's end may fall further. A single hop may be undone, so these aren't the activation energies of diffusion. A hop is a site's lowest of its sort in r²SCAN, even where the defect would sooner ionise. A site has no value where none of that sort was converged, and may have none where its search suggests a lower one, so those that have one needn't be typical. Nor has it one in a method in which the hop is shallow, with a filled level at its start or a counted saddle over the conduction edge or within 0.3 eV of it. Rates are from harmonic transition-state theory with quantum modes and no thermal expansion, times Skodje and Truhlar's tunnelling factor for a parabolic barrier. A prefactor is one saddle's rate divided by exp(−barrier/kT), so it includes the zero-point energy, which the barrier leaves out. Every method's rate has r²SCAN's prefactor, in which any other mode within 15 cm⁻¹ of zero counts as 15. Two sites of a cell that give the same values, as where they lead to one form, count once. The methods share their sites, so they can agree on a difference that is only the sites' scatter, and the margin is only about one standard error of a difference. A random sample of defects was repeated, across some tens of amorphous oxides of In or Sn with various other cations. Against the RPA at the same structures, 227 barriers differed by 14% of their mean in r²SCAN, 8% in HSE06, 7% in DD-PBE0 and 18% in HISS (root mean squares). On average r²SCAN's were 7% lower, and HISS's 7% higher. The following tests are of the same methods in amorphous In–Ga–Zn oxides, and not in this film. Converged again in cells eight times as large, in r²SCAN at the lower cutoff, 61 barriers moved by 0.10 eV (root mean square; 12% of their mean), and most where the defect rearranges the film widely. Nine more had saddles whose filled level lay over r²SCAN's conduction edge or within 0.3 eV of it, and at least four of those ionised. Even with their electrons kept at the defect, the nine fell by 25% on average (17% in HSE06 at those structures), and two by over 75%. Nothing that this method gives for defects in this film has been checked against measurements. Against six measured amorphous oxides with Sn or Mg, HSE06's gaps were on average 31% too narrow, and HISS's and DD-PBE0's 12 and 15% off (root mean squares). What follows is of the same method in oxides of In, Ga and Zn alone. We found no measured barrier or rate that is known to be this defect's, so these values are unchecked. Models of films' anneals and transistors' drift that were built on like calculations have missed their tests against measurements."}], "members": [{"member": "Ga₂O₃, in cells of 180 atoms, cooled at 10 K/ps", "note": "Over 29 of 32 sites, with a standard error of about 0.38.", "r²SCAN": 8.4, "HSE06": 8.4, "DD-PBE0": 8.4, "HISS": 8.4, "HSE06, relaxed": 8.4}, {"member": "Ga:Sn = 1:1, in cells of 154 atoms, cooled at 30 K/ps", "note": "Over 10 of 12 sites, with a standard error of about 0.85.", "r²SCAN": 7.4, "HSE06": 7.3, "DD-PBE0": 7.2, "HISS": 6.9, "HSE06, relaxed": 7.3}, {"member": "SnO₂, in cells of 156 atoms, cooled at 30 K/ps", "note": "Over 21 of 24 sites, with a standard error of about 0.65. At 1 of the 24 sites the hop is too fast for the theory in some method, and the mean takes its formula's rate all the same, up to kT/h.", "r²SCAN": 7.4, "HSE06": 7.2, "DD-PBE0": 7.2, "HISS": 6.9, "HSE06, relaxed": 7.2}], "agreement": {"margin": 1.21, "all methods": {"on_each_member's_sign": {"agree": 3, "disagree": 0}, "on_each_pair's_order": {"agree": 0, "disagree": 0, "too_close_to_tell": 3}}, "HSE06 against r²SCAN": {"on_each_member's_sign": {"agree": 3, "disagree": 0}, "on_each_pair's_order": {"agree": 0, "disagree": 0, "too_close_to_tell": 3}, "mean_difference": -0.1, "mean_absolute_difference_as_percent_of_the_mean_size": 1.3, "mean_absolute_difference_in_changes_between_members_as_percent_of_their_mean_size": null}, "DD-PBE0 against r²SCAN": {"on_each_member's_sign": {"agree": 3, "disagree": 0}, "on_each_pair's_order": {"agree": 0, "disagree": 0, "too_close_to_tell": 3}, "mean_difference": -0.133, "mean_absolute_difference_as_percent_of_the_mean_size": 1.7, "mean_absolute_difference_in_changes_between_members_as_percent_of_their_mean_size": null}, "HISS against r²SCAN": {"on_each_member's_sign": {"agree": 3, "disagree": 0}, "on_each_pair's_order": {"agree": 0, "disagree": 0, "too_close_to_tell": 3}, "mean_difference": -0.333, "mean_absolute_difference_as_percent_of_the_mean_size": 4.3, "mean_absolute_difference_in_changes_between_members_as_percent_of_their_mean_size": null}, "HSE06, relaxed against r²SCAN": {"on_each_member's_sign": {"agree": 3, "disagree": 0}, "on_each_pair's_order": {"agree": 0, "disagree": 0, "too_close_to_tell": 3}, "mean_difference": -0.1, "mean_absolute_difference_as_percent_of_the_mean_size": 1.3, "mean_absolute_difference_in_changes_between_members_as_percent_of_their_mean_size": null}}}, {"quantity": "the mean over sites of the barrier of the lowest hop found at charge 0 (the vacancy moves), in eV", "methods_and_checks": [{"for": ["Ga₂O₃, in cells of 180 atoms, cooled at 10 K/ps"], "about": "Plane-wave PAW DFT, in periodic amorphous cells of about 72 metal atoms that a learned potential quenched and r²SCAN relaxed. r²SCAN found the structures, and the hybrids are single points there. DD-PBE0 has 1/ε∞ of exact exchange, and HISS is a double range-separated hybrid. \"HSE06, relaxed\" is no single point, but has each structure converged again in HSE06. At each charge DFT relaxed starting structures about the site, and for a full shell that stayed there a learned potential proposed more. The lowest form at the site was taken, which needn't be the lowest in the cell. Where hops were searched, it then settled, step by step, into any lower minimum that it reaches with its electrons kept, either over less than 0.2 eV or, if that minimum is no hop away, by a way no higher than its lowest hop. Values are for the settled form unless they say otherwise. A vacancy lies at that O site of the perfect film which is left over when all O are matched to those by the least movement, so it can move while trapped electrons stay on some of the same metals. An ionised one often settles at another site, and its main level then includes that move. Annealing, which wasn't done, would let an ionised one find lower sites and the glass close up further about it, and so raise its levels. A hop moves an O or H by over 1.5 Å to another site, or changes what an H is bonded to. It keeps any trapped electrons at every minimum and saddle on its way, and in r²SCAN has a barrier back of at least 0.15 eV. Its barrier is r²SCAN's highest saddle over the start, with no zero-point energy or correction for images. Where it has several, those within 0.1 eV of that one were tested too, and some lower ones, as where its prefactor is large. Its rate adds the waiting time over any of them that lengthens the wait by a quarter or more in some method. An untested one may still be the slowest. A rate is along that one way, and counts no time in any minimum but the start. A hop's end may fall further. A single hop may be undone, so these aren't the activation energies of diffusion. A hop is a site's lowest of its sort in r²SCAN, even where the defect would sooner ionise. A site has no value where none of that sort was converged, and may have none where its search suggests a lower one, so those that have one needn't be typical. Nor has it one in a method in which the hop is shallow, with a filled level at its start or a counted saddle over the conduction edge or within 0.3 eV of it. Two sites of a cell that give the same values, as where they lead to one form, count once. The methods share their sites, so they can agree on a difference that is only the sites' scatter, and the margin is only about one standard error of a difference. Against the RPA at the same structures, 36 barriers of defects with H were on average 12% lower in r²SCAN, and 7 to 8% in HSE06 and DD-PBE0, while HISS's scattered by 12%. For 24 of bare vacancies, the root mean square difference was 5% in HSE06 and DD-PBE0, 10% in r²SCAN and 14% in HISS. Converged again in cells eight times as large, in r²SCAN at the lower cutoff, 61 barriers moved by 0.10 eV (root mean square; 12% of their mean), and most where the defect rearranges the film widely. Nine more had saddles whose filled level lay over r²SCAN's conduction edge or within 0.3 eV of it, and at least four of those ionised. Even with their electrons kept at the defect, the nine fell by 25% on average (17% in HSE06 at those structures), and two by over 75%. We found no measured barrier or rate that is known to be this defect's, so these values are unchecked. Models of films' anneals and transistors' drift that were built on like calculations have missed their tests against measurements."}, {"for": ["Ga:Sn = 1:1, in cells of 154 atoms, cooled at 30 K/ps", "SnO₂, in cells of 156 atoms, cooled at 30 K/ps"], "about": "Plane-wave PAW DFT, in periodic amorphous cells of 52 to 72 metal atoms that a learned potential quenched and r²SCAN relaxed. r²SCAN found the structures, and the hybrids are single points there. DD-PBE0 has 1/ε∞ of exact exchange, and HISS is a double range-separated hybrid. \"HSE06, relaxed\" is no single point, but has each structure converged again in HSE06. At each charge DFT relaxed starting structures about the site, and for a full shell that stayed there a learned potential proposed more. The lowest form at the site was taken, which needn't be the lowest in the cell. Where hops were searched, it then settled, step by step, into any lower minimum that it reaches with its electrons kept, either over less than 0.2 eV or, if that minimum is no hop away, by a way no higher than its lowest hop. Values are for the settled form unless they say otherwise. A vacancy lies at that O site of the perfect film which is left over when all O are matched to those by the least movement, so it can move while trapped electrons stay on some of the same metals. An ionised one often settles at another site, and its main level then includes that move. Annealing, which wasn't done, would let an ionised one find lower sites and the glass close up further about it, and so raise its levels. Where no other start held two electrons, some moved metals or an O by 1 to 3 Å to make room for them, and how fast such a form arises is unknown. A hop moves an O or H by over 1.5 Å to another site, or changes what an H is bonded to. It keeps any trapped electrons at every minimum and saddle on its way, and in r²SCAN has a barrier back of at least 0.15 eV. Its barrier is r²SCAN's highest saddle over the start, with no zero-point energy or correction for images. Where it has several, those within 0.1 eV of that one were tested too, and some lower ones, as where its prefactor is large. Its rate adds the waiting time over any of them that lengthens the wait by a quarter or more in some method. An untested one may still be the slowest. A rate is along that one way, and counts no time in any minimum but the start. A hop's end may fall further. A single hop may be undone, so these aren't the activation energies of diffusion. A hop is a site's lowest of its sort in r²SCAN, even where the defect would sooner ionise. A site has no value where none of that sort was converged, and may have none where its search suggests a lower one, so those that have one needn't be typical. Nor has it one in a method in which the hop is shallow, with a filled level at its start or a counted saddle over the conduction edge or within 0.3 eV of it. Two sites of a cell that give the same values, as where they lead to one form, count once. The methods share their sites, so they can agree on a difference that is only the sites' scatter, and the margin is only about one standard error of a difference. A random sample of defects was repeated, across some tens of amorphous oxides of In or Sn with various other cations. Against the RPA at the same structures, 227 barriers differed by 14% of their mean in r²SCAN, 8% in HSE06, 7% in DD-PBE0 and 18% in HISS (root mean squares). On average r²SCAN's were 7% lower, and HISS's 7% higher. The following tests are of the same methods in amorphous In–Ga–Zn oxides, and not in this film. Converged again in cells eight times as large, in r²SCAN at the lower cutoff, 61 barriers moved by 0.10 eV (root mean square; 12% of their mean), and most where the defect rearranges the film widely. Nine more had saddles whose filled level lay over r²SCAN's conduction edge or within 0.3 eV of it, and at least four of those ionised. Even with their electrons kept at the defect, the nine fell by 25% on average (17% in HSE06 at those structures), and two by over 75%. Nothing that this method gives for defects in this film has been checked against measurements. Against six measured amorphous oxides with Sn or Mg, HSE06's gaps were on average 31% too narrow, and HISS's and DD-PBE0's 12 and 15% off (root mean squares). What follows is of the same method in oxides of In, Ga and Zn alone. We found no measured barrier or rate that is known to be this defect's, so these values are unchecked. Models of films' anneals and transistors' drift that were built on like calculations have missed their tests against measurements."}], "members": [{"member": "Ga₂O₃, in cells of 180 atoms, cooled at 10 K/ps", "note": "Over 21 of 32 sites, with a standard error of about 0.15. In r²SCAN the defect would probably ionise first at 15 of them, and the hop is shallow at 11 of them, where a larger cell would probably lower its barrier.", "DD-PBE0": 2.05, "HISS": 2.26, "HSE06, relaxed": 1.9}, {"member": "Ga:Sn = 1:1, in cells of 154 atoms, cooled at 30 K/ps", "note": "Over 8 of 12 sites, with a standard error of about 0.33. In r²SCAN the defect would probably ionise first at 7 of them, and the hop is shallow at 7 of them, where a larger cell would probably lower its barrier.", "DD-PBE0": 1.73}, {"member": "SnO₂, in cells of 156 atoms, cooled at 30 K/ps", "note": "Over 6 of 24 sites, with a standard error of about 0.22. In r²SCAN the defect would probably ionise first at 6 of them, and the hop is shallow at 4 of them, where a larger cell would probably lower its barrier.", "DD-PBE0": 2.16}]}, {"quantity": "the mean over sites of log10 of the rate per second of the lowest hop found at charge 0 (the vacancy moves), at 400 °C", "methods_and_checks": [{"for": ["Ga₂O₃, in cells of 180 atoms, cooled at 10 K/ps"], "about": "Plane-wave PAW DFT, in periodic amorphous cells of about 72 metal atoms that a learned potential quenched and r²SCAN relaxed. r²SCAN found the structures, and the hybrids are single points there. DD-PBE0 has 1/ε∞ of exact exchange, and HISS is a double range-separated hybrid. \"HSE06, relaxed\" is no single point, but has each structure converged again in HSE06. At each charge DFT relaxed starting structures about the site, and for a full shell that stayed there a learned potential proposed more. The lowest form at the site was taken, which needn't be the lowest in the cell. Where hops were searched, it then settled, step by step, into any lower minimum that it reaches with its electrons kept, either over less than 0.2 eV or, if that minimum is no hop away, by a way no higher than its lowest hop. Values are for the settled form unless they say otherwise. A vacancy lies at that O site of the perfect film which is left over when all O are matched to those by the least movement, so it can move while trapped electrons stay on some of the same metals. An ionised one often settles at another site, and its main level then includes that move. Annealing, which wasn't done, would let an ionised one find lower sites and the glass close up further about it, and so raise its levels. A hop moves an O or H by over 1.5 Å to another site, or changes what an H is bonded to. It keeps any trapped electrons at every minimum and saddle on its way, and in r²SCAN has a barrier back of at least 0.15 eV. Its barrier is r²SCAN's highest saddle over the start, with no zero-point energy or correction for images. Where it has several, those within 0.1 eV of that one were tested too, and some lower ones, as where its prefactor is large. Its rate adds the waiting time over any of them that lengthens the wait by a quarter or more in some method. An untested one may still be the slowest. A rate is along that one way, and counts no time in any minimum but the start. A hop's end may fall further. A single hop may be undone, so these aren't the activation energies of diffusion. A hop is a site's lowest of its sort in r²SCAN, even where the defect would sooner ionise. A site has no value where none of that sort was converged, and may have none where its search suggests a lower one, so those that have one needn't be typical. Nor has it one in a method in which the hop is shallow, with a filled level at its start or a counted saddle over the conduction edge or within 0.3 eV of it. Rates are from harmonic transition-state theory with quantum modes and no thermal expansion, times Skodje and Truhlar's tunnelling factor for a parabolic barrier. A prefactor is one saddle's rate divided by exp(−barrier/kT), so it includes the zero-point energy, which the barrier leaves out. Every method's rate has r²SCAN's prefactor, in which any other mode within 15 cm⁻¹ of zero counts as 15. Two sites of a cell that give the same values, as where they lead to one form, count once. The methods share their sites, so they can agree on a difference that is only the sites' scatter, and the margin is only about one standard error of a difference. Against the RPA at the same structures, 36 barriers of defects with H were on average 12% lower in r²SCAN, and 7 to 8% in HSE06 and DD-PBE0, while HISS's scattered by 12%. For 24 of bare vacancies, the root mean square difference was 5% in HSE06 and DD-PBE0, 10% in r²SCAN and 14% in HISS. Converged again in cells eight times as large, in r²SCAN at the lower cutoff, 61 barriers moved by 0.10 eV (root mean square; 12% of their mean), and most where the defect rearranges the film widely. Nine more had saddles whose filled level lay over r²SCAN's conduction edge or within 0.3 eV of it, and at least four of those ionised. Even with their electrons kept at the defect, the nine fell by 25% on average (17% in HSE06 at those structures), and two by over 75%. We found no measured barrier or rate that is known to be this defect's, so these values are unchecked. Models of films' anneals and transistors' drift that were built on like calculations have missed their tests against measurements."}, {"for": ["Ga:Sn = 1:1, in cells of 154 atoms, cooled at 30 K/ps", "SnO₂, in cells of 156 atoms, cooled at 30 K/ps"], "about": "Plane-wave PAW DFT, in periodic amorphous cells of 52 to 72 metal atoms that a learned potential quenched and r²SCAN relaxed. r²SCAN found the structures, and the hybrids are single points there. DD-PBE0 has 1/ε∞ of exact exchange, and HISS is a double range-separated hybrid. \"HSE06, relaxed\" is no single point, but has each structure converged again in HSE06. At each charge DFT relaxed starting structures about the site, and for a full shell that stayed there a learned potential proposed more. The lowest form at the site was taken, which needn't be the lowest in the cell. Where hops were searched, it then settled, step by step, into any lower minimum that it reaches with its electrons kept, either over less than 0.2 eV or, if that minimum is no hop away, by a way no higher than its lowest hop. Values are for the settled form unless they say otherwise. A vacancy lies at that O site of the perfect film which is left over when all O are matched to those by the least movement, so it can move while trapped electrons stay on some of the same metals. An ionised one often settles at another site, and its main level then includes that move. Annealing, which wasn't done, would let an ionised one find lower sites and the glass close up further about it, and so raise its levels. Where no other start held two electrons, some moved metals or an O by 1 to 3 Å to make room for them, and how fast such a form arises is unknown. A hop moves an O or H by over 1.5 Å to another site, or changes what an H is bonded to. It keeps any trapped electrons at every minimum and saddle on its way, and in r²SCAN has a barrier back of at least 0.15 eV. Its barrier is r²SCAN's highest saddle over the start, with no zero-point energy or correction for images. Where it has several, those within 0.1 eV of that one were tested too, and some lower ones, as where its prefactor is large. Its rate adds the waiting time over any of them that lengthens the wait by a quarter or more in some method. An untested one may still be the slowest. A rate is along that one way, and counts no time in any minimum but the start. A hop's end may fall further. A single hop may be undone, so these aren't the activation energies of diffusion. A hop is a site's lowest of its sort in r²SCAN, even where the defect would sooner ionise. A site has no value where none of that sort was converged, and may have none where its search suggests a lower one, so those that have one needn't be typical. Nor has it one in a method in which the hop is shallow, with a filled level at its start or a counted saddle over the conduction edge or within 0.3 eV of it. Rates are from harmonic transition-state theory with quantum modes and no thermal expansion, times Skodje and Truhlar's tunnelling factor for a parabolic barrier. A prefactor is one saddle's rate divided by exp(−barrier/kT), so it includes the zero-point energy, which the barrier leaves out. Every method's rate has r²SCAN's prefactor, in which any other mode within 15 cm⁻¹ of zero counts as 15. Two sites of a cell that give the same values, as where they lead to one form, count once. The methods share their sites, so they can agree on a difference that is only the sites' scatter, and the margin is only about one standard error of a difference. A random sample of defects was repeated, across some tens of amorphous oxides of In or Sn with various other cations. Against the RPA at the same structures, 227 barriers differed by 14% of their mean in r²SCAN, 8% in HSE06, 7% in DD-PBE0 and 18% in HISS (root mean squares). On average r²SCAN's were 7% lower, and HISS's 7% higher. The following tests are of the same methods in amorphous In–Ga–Zn oxides, and not in this film. Converged again in cells eight times as large, in r²SCAN at the lower cutoff, 61 barriers moved by 0.10 eV (root mean square; 12% of their mean), and most where the defect rearranges the film widely. Nine more had saddles whose filled level lay over r²SCAN's conduction edge or within 0.3 eV of it, and at least four of those ionised. Even with their electrons kept at the defect, the nine fell by 25% on average (17% in HSE06 at those structures), and two by over 75%. Nothing that this method gives for defects in this film has been checked against measurements. Against six measured amorphous oxides with Sn or Mg, HSE06's gaps were on average 31% too narrow, and HISS's and DD-PBE0's 12 and 15% off (root mean squares). What follows is of the same method in oxides of In, Ga and Zn alone. We found no measured barrier or rate that is known to be this defect's, so these values are unchecked. Models of films' anneals and transistors' drift that were built on like calculations have missed their tests against measurements."}], "members": [{"member": "Ga₂O₃, in cells of 180 atoms, cooled at 10 K/ps", "note": "Over 21 of 32 sites, with a standard error of about 1.03. In r²SCAN the defect would probably ionise first at 15 of them, and the hop is shallow at 11 of them, where a larger cell would probably lower its barrier.", "DD-PBE0": -1.4, "HISS": -3.0, "HSE06, relaxed": -0.3}, {"member": "Ga:Sn = 1:1, in cells of 154 atoms, cooled at 30 K/ps", "note": "Over 8 of 12 sites, with a standard error of about 2.12. In r²SCAN the defect would probably ionise first at 7 of them, and the hop is shallow at 7 of them, where a larger cell would probably lower its barrier.", "DD-PBE0": 1.2}, {"member": "SnO₂, in cells of 156 atoms, cooled at 30 K/ps", "note": "Over 6 of 24 sites, with a standard error of about 1.71. In r²SCAN the defect would probably ionise first at 6 of them, and the hop is shallow at 4 of them, where a larger cell would probably lower its barrier.", "DD-PBE0": -2.2}]}]}